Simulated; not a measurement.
{"series": "The resistance that H adds to conductors' grain boundaries", "what_changes": "the conductor and its boundary, and with them the coverage, which is the calculated one nearest 3 guests per nm²", "about": "These values are gathered from the members' own records, and the series may have further members that aren't given here. A pair of members is compared in the methods that have both. The methods disagree on it if two put it in opposite orders, each by more than any stated margin, and it's otherwise too close to tell if one is within that margin. Signs are counted likewise. A percentage is null where the mean size is within the margin. Agreement between methods doesn't show that they're right.", "quantities": [{"quantity": "the added specific resistance, in fΩ m²", "methods_and_checks": [{"for": ["H at the Σ11 (113)[1-10] symmetric tilt boundary of Cu (fcc), 3.14 per nm²", "H at the Σ11 (332)[1-10] symmetric tilt boundary of Cu (fcc), 3.34 per nm²", "H at the Σ13 (320)[001] symmetric tilt boundary of Cu (fcc), 4.34 per nm²", "H at the Σ13 (431)[-111] symmetric tilt boundary of Cu (fcc), 3.07 per nm²", "H at the Σ13 (510)[001] symmetric tilt boundary of Cu (fcc), 3.07 per nm²", "H at the Σ17 (410)[001] symmetric tilt boundary of Cu (fcc), 3.79 per nm²", "H at the Σ19 (331)[1-10] symmetric tilt boundary of Cu (fcc), 3.59 per nm²", "H at the Σ27 (115)[1-10] symmetric tilt boundary of Cu (fcc), 3.01 per nm²", "H at the Σ3 (111)[1-10] symmetric tilt boundary of Cu (fcc), 3.01 per nm²", "H at the Σ3 (112)[1-10] symmetric tilt boundary of Cu (fcc), 3.19 per nm²", "H at the Σ5 (001) twist boundary of Cu (fcc), 3.13 per nm²", "H at the Σ5 (210)[001] symmetric tilt boundary of Cu (fcc), 3.5 per nm²", "H at the Σ5 (310)[001] symmetric tilt boundary of Cu (fcc), 2.47 per nm²", "H at the Σ7 (111) twist boundary of Cu (fcc), 2.58 per nm²", "H at the Σ7 (321)[-111] symmetric tilt boundary of Cu (fcc), 4.18 per nm²", "H at the Σ9 (114)[1-10] symmetric tilt boundary of Cu (fcc), 3.69 per nm²", "H at the Σ9 (221)[1-10] symmetric tilt boundary of Cu (fcc), 2.61 per nm²", "H as an interstitial at the (011) twin boundary of NiSi (MnP type), 3.01 per nm²", "H as an interstitial at the (011) twin boundary of TiSi2 (C54), 3.53 per nm²", "H as an interstitial at the (101) twin boundary of NiSi (MnP type), 1.98 per nm²", "H as an interstitial at the (101) twin boundary of TiSi2 (C54), 2.49 per nm²", "H as an interstitial at the (101)[010] symmetric tilt boundary of CuAl2 (θ phase), 4.34 per nm²", "H as an interstitial at the (110) twin boundary of NiSi (MnP type), 2.94 per nm²", "H as an interstitial at the (111) twin boundary of NiSi (MnP type), 2.63 per nm²", "H as an interstitial at the (112)[1-10] symmetric tilt boundary of CuAl2 (θ phase), 1.21 per nm²", "H as an interstitial at the (112)[1-10] symmetric tilt boundary of MoSi2 (C11b), 2.44 per nm²", "H as an interstitial at the (113) twin boundary of TiSi2 (C54), 2.79 per nm²", "H as an interstitial at the (131) twin boundary of TiSi2 (C54), 2.74 per nm²", "H as an interstitial at the (211) twin boundary of CuAl2 (θ phase), 2.71 per nm²", "H as an interstitial at the Σ11 (113)[1-10] symmetric tilt boundary of Al3Sc (L12), 1.81 per nm²", "H as an interstitial at the Σ11 (113)[1-10] symmetric tilt boundary of CoSi2 (fluorite), 2.13 per nm²", "H as an interstitial at the Σ3 (111)[1-10] symmetric tilt boundary of NiAl (CsCl type), 3.52 per nm²", "H as an interstitial at the Σ3 (111)[1-10] symmetric tilt boundary of RuAl (CsCl type), 3.24 per nm²", "H as an interstitial at the Σ3 (112)[1-10] symmetric tilt boundary of Al3Sc (L12), 1.22 per nm²", "H as an interstitial at the Σ3 (112)[1-10] symmetric tilt boundary of CoSi2 (fluorite), 2.89 per nm²", "H as an interstitial at the Σ3 (112)[1-10] symmetric tilt boundary of NiAl (CsCl type), 2.49 per nm²", "H as an interstitial at the Σ3 (112)[1-10] symmetric tilt boundary of RuAl (CsCl type), 2.29 per nm²", "H as an interstitial at the Σ5 (210)[001] symmetric tilt boundary of Al3Sc (L12), 2.68 per nm²", "H as an interstitial at the Σ5 (210)[001] symmetric tilt boundary of NiAl (CsCl type), 2.73 per nm²", "H as an interstitial at the Σ5 (210)[001] symmetric tilt boundary of RuAl (CsCl type), 2.51 per nm²", "H as an interstitial at the Σ5 (310)[001] symmetric tilt boundary of Al3Sc (L12), 1.89 per nm²", "H as an interstitial at the Σ5 (310)[001] symmetric tilt boundary of CoSi2 (fluorite), 1.12 per nm²", "H as an interstitial at the Σ5 (310)[001] symmetric tilt boundary of CuAl2 (θ phase), 2.2 per nm²", "H as an interstitial at the Σ5 (310)[001] symmetric tilt boundary of NiAl (CsCl type), 3.86 per nm²", "H as an interstitial at the Σ5 (310)[001] symmetric tilt boundary of RuAl (CsCl type), 3.55 per nm²", "H as an interstitial at the Σ7 (321)[-111] symmetric tilt boundary of NiAl (CsCl type), 3.26 per nm²", "H as an interstitial at the Σ7 (321)[-111] symmetric tilt boundary of RuAl (CsCl type), 3.0 per nm²", "H as an interstitial at the Σ9 (221)[1-10] symmetric tilt boundary of CoSi2 (fluorite), 2.36 per nm²", "H as an interstitial at the Σ9 (221)[1-10] symmetric tilt boundary of NiAl (CsCl type), 4.06 per nm²", "H as an interstitial at the Σ9 (221)[1-10] symmetric tilt boundary of RuAl (CsCl type), 3.75 per nm²", "H at the (10-11)[1-210] symmetric tilt boundary of Ru (hcp), 2.53 per nm²", "H at the (10-12)[1-210] symmetric tilt boundary of Ru (hcp), 2.92 per nm²", "H at the (10-13)[1-210] symmetric tilt boundary of Ru (hcp), 2.25 per nm²", "H at the (11-21)[1-100] symmetric tilt boundary of Ru (hcp), 2.39 per nm²", "H at the (11-22)[1-100] symmetric tilt boundary of Ru (hcp), 4.23 per nm²", "H at the (11-23)[1-100] symmetric tilt boundary of Ru (hcp), 3.63 per nm²", "H at the (11-24)[1-100] symmetric tilt boundary of Ru (hcp), 3.1 per nm²", "H at the (20-21)[1-210] symmetric tilt boundary of Ru (hcp), 4.18 per nm²", "H at the (21-31) twin boundary of Ru (hcp), 3.21 per nm²", "H at the Σ11 (113)[1-10] symmetric tilt boundary of Al (fcc), 2.52 per nm²", "H at the Σ11 (113)[1-10] symmetric tilt boundary of Mo (bcc), 3.04 per nm²", "H at the Σ11 (113)[1-10] symmetric tilt boundary of Rh (fcc), 2.78 per nm²", "H at the Σ11 (332)[1-10] symmetric tilt boundary of Mo (bcc), 4.3 per nm²", "H at the Σ13 (431)[-111] symmetric tilt boundary of Mo (bcc), 3.95 per nm²", "H at the Σ13 (510)[001] symmetric tilt boundary of Mo (bcc), 3.95 per nm²", "H at the Σ17 (530)[001] symmetric tilt boundary of Mo (bcc), 3.46 per nm²", "H at the Σ19 (116)[1-10] symmetric tilt boundary of Mo (bcc), 3.27 per nm²", "H at the Σ3 (110) twist boundary of Mo (bcc), 2.37 per nm²", "H at the Σ3 (111)[1-10] symmetric tilt boundary of Al (fcc), 2.89 per nm²", "H at the Σ3 (111)[1-10] symmetric tilt boundary of Mo (bcc), 2.91 per nm²", "H at the Σ3 (111)[1-10] symmetric tilt boundary of Rh (fcc), 3.2 per nm²", "H at the Σ3 (112)[1-10] symmetric tilt boundary of Al (fcc), 2.56 per nm²", "H at the Σ3 (112)[1-10] symmetric tilt boundary of Mo (bcc), 2.74 per nm²", "H at the Σ3 (112)[1-10] symmetric tilt boundary of Rh (fcc), 2.83 per nm²", "H at the Σ5 (001) twist boundary of Mo (bcc), 2.01 per nm²", "H at the Σ5 (001) twist boundary of Rh (fcc), 2.77 per nm²", "H at the Σ5 (210)[001] symmetric tilt boundary of Al (fcc), 2.8 per nm²", "H at the Σ5 (210)[001] symmetric tilt boundary of Mo (bcc), 1.13 per nm²", "H at the Σ5 (210)[001] symmetric tilt boundary of Rh (fcc), 3.1 per nm²", "H at the Σ5 (310)[001] symmetric tilt boundary of Al (fcc), 3.96 per nm²", "H at the Σ5 (310)[001] symmetric tilt boundary of Mo (bcc), 3.19 per nm²", "H at the Σ5 (310)[001] symmetric tilt boundary of Rh (fcc), 4.38 per nm²", "H at the Σ7 (0001) twist boundary of Ru (hcp), 2.26 per nm²", "H at the Σ7 (21-30)[0001] symmetric tilt boundary of Ru (hcp), 3.28 per nm²", "H at the Σ7 (321)[-111] symmetric tilt boundary of Mo (bcc), 2.69 per nm²", "H at the Σ7 (321)[-111] symmetric tilt boundary of Rh (fcc), 3.7 per nm²", "H at the Σ9 (114)[1-10] symmetric tilt boundary of Mo (bcc), 2.37 per nm²", "H at the Σ9 (114)[1-10] symmetric tilt boundary of Rh (fcc), 3.26 per nm²", "H at the Σ9 (221)[1-10] symmetric tilt boundary of Mo (bcc), 3.36 per nm²", "H at the Σ9 (221)[1-10] symmetric tilt boundary of Rh (fcc), 2.31 per nm²", "H at the Σ9 (221)[1-10] symmetric tilt boundary of W (bcc), 1.11 per nm²"], "about": "Landauer transmission from plane-wave DFT, in r²SCAN, PBEsol and LAK (the meta-GGA of Lebeda, Aschebrock and Kümmel), across one flat, ordered boundary that r²SCAN relaxed from potentials' proposals. The resistance leaves out the perfect crystals' ballistic one. We found no usable measurement of what a known amount of an impurity adds to a boundary's resistance. On elemental metals' clean boundaries this method missed its lab check, as in earlier studies, since real polycrystals resisted up to several times as much. The guests are an ordered array, relaxed from the lowest site that a dilute search found."}, {"for": ["H at the Σ11 (113)[1-10] symmetric tilt boundary of Ir (fcc), 2.72 per nm²", "H at the Σ13 (510)[001] symmetric tilt boundary of W (bcc), 3.91 per nm²", "H at the Σ3 (111)[1-10] symmetric tilt boundary of Ir (fcc), 3.12 per nm²", "H at the Σ3 (111)[1-10] symmetric tilt boundary of W (bcc), 2.87 per nm²", "H at the Σ3 (112)[1-10] symmetric tilt boundary of Ir (fcc), 2.76 per nm²", "H at the Σ3 (112)[1-10] symmetric tilt boundary of W (bcc), 2.71 per nm²", "H at the Σ5 (001) twist boundary of Ir (fcc), 2.71 per nm²", "H at the Σ5 (210)[001] symmetric tilt boundary of Ir (fcc), 3.03 per nm²", "H at the Σ5 (210)[001] symmetric tilt boundary of W (bcc), 1.11 per nm²", "H at the Σ5 (310)[001] symmetric tilt boundary of Ir (fcc), 4.28 per nm²", "H at the Σ5 (310)[001] symmetric tilt boundary of W (bcc), 3.15 per nm²", "H at the Σ7 (321)[-111] symmetric tilt boundary of Ir (fcc), 3.62 per nm²", "H at the Σ7 (321)[-111] symmetric tilt boundary of W (bcc), 2.66 per nm²", "H at the Σ9 (114)[1-10] symmetric tilt boundary of Ir (fcc), 3.19 per nm²", "H at the Σ9 (114)[1-10] symmetric tilt boundary of W (bcc), 2.35 per nm²", "H at the Σ9 (221)[1-10] symmetric tilt boundary of Ir (fcc), 2.25 per nm²"], "about": "Landauer transmission from plane-wave DFT, in r²SCAN, PBEsol, LAK (the meta-GGA of Lebeda, Aschebrock and Kümmel) and PBEsol+SOC (with spin–orbit coupling), across one flat, ordered boundary that r²SCAN relaxed from potentials' proposals. The resistance leaves out the perfect crystals' ballistic one. We found no usable measurement of what a known amount of an impurity adds to a boundary's resistance. On elemental metals' clean boundaries this method missed its lab check, as in earlier studies, since real polycrystals resisted up to several times as much. The guests are an ordered array, relaxed from the lowest site that a dilute search found."}], "members": [{"member": "H at the Σ11 (113)[1-10] symmetric tilt boundary of Cu (fcc), 3.14 per nm²", "note": "The clean boundary has 0.065 fΩ m² in r²SCAN.", "r²SCAN": 0.0629, "PBEsol": 0.0549, "LAK": 0.0679}, {"member": "H at the Σ11 (332)[1-10] symmetric tilt boundary of Cu (fcc), 3.34 per nm²", "note": "The clean boundary has 0.183 fΩ m² in r²SCAN. In r²SCAN and PBEsol and LAK this cell or the clean one lacks the second, refined self-consistent run, so their difference is less sure.", "r²SCAN": 0.077, "PBEsol": 0.065, "LAK": 0.086}, {"member": "H at the Σ13 (320)[001] symmetric tilt boundary of Cu (fcc), 4.34 per nm²", "note": "The clean boundary has 0.117 fΩ m² in r²SCAN. In r²SCAN and PBEsol and LAK this cell or the clean one lacks the second, refined self-consistent run, so their difference is less sure.", "r²SCAN": 0.076, "PBEsol": 0.068, "LAK": 0.081}, {"member": "H at the Σ13 (431)[-111] symmetric tilt boundary of Cu (fcc), 3.07 per nm²", "note": "The clean boundary has 0.141 fΩ m² in r²SCAN. From its start at the searched site the grains slid by 0.5 Å, and neighbours' distances changed by up to 0.6 Å. So the boundary has changed its form, and the added resistance includes that. In r²SCAN and PBEsol and LAK this cell or the clean one lacks the second, refined self-consistent run, so their difference is less sure.", "r²SCAN": 0.076, "PBEsol": 0.065, "LAK": 0.083}, {"member": "H at the Σ13 (510)[001] symmetric tilt boundary of Cu (fcc), 3.07 per nm²", "note": "The clean boundary has 0.112 fΩ m² in r²SCAN. In r²SCAN and PBEsol and LAK this cell or the clean one lacks the second, refined self-consistent run, so their difference is less sure.", "r²SCAN": 0.08, "PBEsol": 0.072, "LAK": 0.086}, {"member": "H at the Σ17 (410)[001] symmetric tilt boundary of Cu (fcc), 3.79 per nm²", "note": "The clean boundary has 0.129 fΩ m² in r²SCAN. In r²SCAN and PBEsol and LAK this cell or the clean one lacks the second, refined self-consistent run, so their difference is less sure.", "r²SCAN": 0.074, "PBEsol": 0.067, "LAK": 0.082}, {"member": "H at the Σ19 (331)[1-10] symmetric tilt boundary of Cu (fcc), 3.59 per nm²", "note": "The clean boundary has 0.255 fΩ m² in r²SCAN. In r²SCAN and PBEsol and LAK this cell or the clean one lacks the second, refined self-consistent run, so their difference is less sure.", "r²SCAN": 0.088, "PBEsol": 0.075, "LAK": 0.098}, {"member": "H at the Σ27 (115)[1-10] symmetric tilt boundary of Cu (fcc), 3.01 per nm²", "note": "The clean boundary has 0.122 fΩ m² in r²SCAN. The bicrystal in which it was searched was distorted even in its grains' middles, so thicker grains may have another form. In r²SCAN and PBEsol and LAK this cell or the clean one lacks the second, refined self-consistent run, so their difference is less sure.", "r²SCAN": 0.103, "PBEsol": 0.095, "LAK": 0.111}, {"member": "H at the Σ3 (111)[1-10] symmetric tilt boundary of Cu (fcc), 3.01 per nm²", "note": "The clean boundary has 0.0251 fΩ m² in r²SCAN. In r²SCAN the guest hardly binds to this boundary, if at all, so it wouldn't gather there. Its site lies 1.0 Å from the plane. In r²SCAN and PBEsol and LAK this cell or the clean one lacks the second, refined self-consistent run, so their difference is less sure.", "r²SCAN": 0.0592, "PBEsol": 0.0522, "LAK": 0.0639}, {"member": "H at the Σ3 (112)[1-10] symmetric tilt boundary of Cu (fcc), 3.19 per nm²", "note": "The clean boundary has 0.105 fΩ m² in r²SCAN. In r²SCAN and PBEsol and LAK this cell or the clean one lacks the second, refined self-consistent run, so their difference is less sure.", "r²SCAN": 0.082, "PBEsol": 0.074, "LAK": 0.088}, {"member": "H at the Σ5 (001) twist boundary of Cu (fcc), 3.13 per nm²", "note": "The clean boundary has 0.158 fΩ m² in r²SCAN. In r²SCAN and PBEsol and LAK this cell or the clean one lacks the second, refined self-consistent run, so their difference is less sure.", "r²SCAN": 0.079, "PBEsol": 0.068, "LAK": 0.089}, {"member": "H at the Σ5 (210)[001] symmetric tilt boundary of Cu (fcc), 3.5 per nm²", "note": "The clean boundary has 0.142 fΩ m² in r²SCAN.", "r²SCAN": 0.082, "PBEsol": 0.071, "LAK": 0.09}, {"member": "H at the Σ5 (310)[001] symmetric tilt boundary of Cu (fcc), 2.47 per nm²", "note": "The clean boundary has 0.153 fΩ m² in r²SCAN. In r²SCAN and PBEsol and LAK this cell or the clean one lacks the second, refined self-consistent run, so their difference is less sure.", "r²SCAN": 0.054, "PBEsol": 0.044, "LAK": 0.059}, {"member": "H at the Σ7 (111) twist boundary of Cu (fcc), 2.58 per nm²", "note": "The clean boundary has 0.104 fΩ m² in r²SCAN. From its start at the searched site the grains slid by 0.1 Å, and neighbours' distances changed by up to 1.7 Å. So the boundary has changed its form, and the added resistance includes that. In r²SCAN and PBEsol and LAK this cell or the clean one lacks the second, refined self-consistent run, so their difference is less sure.", "r²SCAN": 0.021, "PBEsol": 0.017, "LAK": 0.024}, {"member": "H at the Σ7 (321)[-111] symmetric tilt boundary of Cu (fcc), 4.18 per nm²", "note": "The clean boundary has 0.157 fΩ m² in r²SCAN. In r²SCAN and PBEsol and LAK this cell or the clean one lacks the second, refined self-consistent run, so their difference is less sure.", "r²SCAN": 0.105, "PBEsol": 0.091, "LAK": 0.116}, {"member": "H at the Σ9 (114)[1-10] symmetric tilt boundary of Cu (fcc), 3.69 per nm²", "note": "The clean boundary has 0.118 fΩ m² in r²SCAN. Few or none of the search's random starts led straight to this form, so a lower one may well exist. In r²SCAN and PBEsol and LAK this cell or the clean one lacks the second, refined self-consistent run, so their difference is less sure.", "r²SCAN": 0.101, "PBEsol": 0.09, "LAK": 0.11}, {"member": "H at the Σ9 (221)[1-10] symmetric tilt boundary of Cu (fcc), 2.61 per nm²", "note": "The clean boundary has 0.248 fΩ m² in r²SCAN.", "r²SCAN": 0.038, "PBEsol": 0.029, "LAK": 0.045}, {"member": "H as an interstitial at the (011) twin boundary of NiSi (MnP type), 3.01 per nm²", "note": "The clean boundary has 1.84 fΩ m² in r²SCAN. In r²SCAN and PBEsol and LAK this cell or the clean one lacks the second, refined self-consistent run, so their difference is less sure.", "r²SCAN": 0.1, "PBEsol": 0.08, "LAK": 0.1}, {"member": "H as an interstitial at the (011) twin boundary of TiSi2 (C54), 3.53 per nm²", "note": "The clean boundary has 0.823 fΩ m² in r²SCAN.", "r²SCAN": -0.082, "PBEsol": -0.055, "LAK": -0.079}, {"member": "H as an interstitial at the (101) twin boundary of NiSi (MnP type), 1.98 per nm²", "note": "The clean boundary has 1.68 fΩ m² in r²SCAN. Few or none of the search's random starts led straight to this form, so a lower one may well exist. In r²SCAN and PBEsol and LAK this cell or the clean one lacks the second, refined self-consistent run, so their difference is less sure.", "r²SCAN": -0.3, "PBEsol": -0.3, "LAK": -0.3}, {"member": "H as an interstitial at the (101) twin boundary of TiSi2 (C54), 2.49 per nm²", "note": "The clean boundary has 0.982 fΩ m² in r²SCAN. In r²SCAN the guest hardly binds to this boundary, if at all, so it wouldn't gather there. Its site lies 3.7 Å from the plane, inside a grain. In r²SCAN and PBEsol and LAK this cell or the clean one lacks the second, refined self-consistent run, so their difference is less sure.", "r²SCAN": 0.21, "PBEsol": 0.219, "LAK": 0.213}, {"member": "H as an interstitial at the (101)[010] symmetric tilt boundary of CuAl2 (θ phase), 4.34 per nm²", "note": "The clean boundary has 0.67 fΩ m² in r²SCAN. ", "r²SCAN": 0.283, "PBEsol": 0.257, "LAK": 0.305}, {"member": "H as an interstitial at the (110) twin boundary of NiSi (MnP type), 2.94 per nm²", "note": "The clean boundary has 1.17 fΩ m² in r²SCAN.", "r²SCAN": 0.03, "PBEsol": 0.03, "LAK": 0.04}, {"member": "H as an interstitial at the (111) twin boundary of NiSi (MnP type), 2.63 per nm²", "note": "The clean boundary has 1.55 fΩ m² in r²SCAN. In r²SCAN and PBEsol and LAK this cell or the clean one lacks the second, refined self-consistent run, so their difference is less sure.", "r²SCAN": 0.09, "PBEsol": 0.09, "LAK": 0.1}, {"member": "H as an interstitial at the (112)[1-10] symmetric tilt boundary of CuAl2 (θ phase), 1.21 per nm²", "note": "The clean boundary has 0.588 fΩ m² in r²SCAN. Its disturbed atoms lie in separate layers, or spread over more than 9 Å, so it may include a fault beside the named boundary, and its values are those of the whole. Few or none of the search's random starts led straight to this form, so a lower one may well exist. In r²SCAN and PBEsol and LAK this cell or the clean one lacks the second, refined self-consistent run, so their difference is less sure.", "r²SCAN": 0.056, "PBEsol": 0.051, "LAK": 0.059}, {"member": "H as an interstitial at the (112)[1-10] symmetric tilt boundary of MoSi2 (C11b), 2.44 per nm²", "note": "The clean boundary has 14.8 fΩ m² in r²SCAN. In r²SCAN and PBEsol and LAK this cell or the clean one lacks the second, refined self-consistent run, so their difference is less sure. That matters more in this crystal. In the transmission's longer slab r²SCAN leaves a force of 0.10 eV/Å on a relaxed atom. In r²SCAN, PBEsol and LAK: a crystal has few channels. ", "r²SCAN": -3.7, "PBEsol": -4.1, "LAK": -2.7}, {"member": "H as an interstitial at the (113) twin boundary of TiSi2 (C54), 2.79 per nm²", "note": "The clean boundary has 1.67 fΩ m² in r²SCAN. In r²SCAN and PBEsol and LAK this cell or the clean one lacks the second, refined self-consistent run, so their difference is less sure.", "r²SCAN": 0.21, "PBEsol": 0.21, "LAK": 0.21}, {"member": "H as an interstitial at the (131) twin boundary of TiSi2 (C54), 2.74 per nm²", "note": "The clean boundary has 1.94 fΩ m² in r²SCAN. In r²SCAN and PBEsol and LAK this cell or the clean one lacks the second, refined self-consistent run, so their difference is less sure.", "r²SCAN": 0.06, "PBEsol": 0.06, "LAK": 0.06}, {"member": "H as an interstitial at the (211) twin boundary of CuAl2 (θ phase), 2.71 per nm²", "note": "The clean boundary has 0.914 fΩ m² in r²SCAN. Its disturbed atoms lie in separate layers, or spread over more than 9 Å, so it may include a fault beside the named boundary, and its values are those of the whole. In r²SCAN and PBEsol and LAK this cell or the clean one lacks the second, refined self-consistent run, so their difference is less sure.", "r²SCAN": 0.088, "PBEsol": 0.087, "LAK": 0.083}, {"member": "H as an interstitial at the Σ11 (113)[1-10] symmetric tilt boundary of Al3Sc (L12), 1.81 per nm²", "note": "The clean boundary has 1.74 fΩ m² in r²SCAN. In r²SCAN and PBEsol and LAK this cell or the clean one lacks the second, refined self-consistent run, so their difference is less sure.", "r²SCAN": -0.41, "PBEsol": -0.4, "LAK": -0.43}, {"member": "H as an interstitial at the Σ11 (113)[1-10] symmetric tilt boundary of CoSi2 (fluorite), 2.13 per nm²", "note": "The clean boundary has 1.96 fΩ m² in r²SCAN.", "r²SCAN": 0.47, "PBEsol": 0.42, "LAK": 0.51}, {"member": "H as an interstitial at the Σ3 (111)[1-10] symmetric tilt boundary of NiAl (CsCl type), 3.52 per nm²", "note": "The clean boundary has 0.7 fΩ m² in r²SCAN. In r²SCAN and PBEsol and LAK this cell or the clean one lacks the second, refined self-consistent run, so their difference is less sure.", "r²SCAN": 0.03, "PBEsol": 0.024, "LAK": 0.031}, {"member": "H as an interstitial at the Σ3 (111)[1-10] symmetric tilt boundary of RuAl (CsCl type), 3.24 per nm²", "note": "The clean boundary has 1.5 fΩ m² in r²SCAN. In r²SCAN and PBEsol and LAK this cell or the clean one lacks the second, refined self-consistent run, so their difference is less sure.", "r²SCAN": 0.09, "PBEsol": 0.11, "LAK": 0.07}, {"member": "H as an interstitial at the Σ3 (112)[1-10] symmetric tilt boundary of Al3Sc (L12), 1.22 per nm²", "note": "The clean boundary has 1.78 fΩ m² in r²SCAN. In r²SCAN and PBEsol and LAK this cell or the clean one lacks the second, refined self-consistent run, so their difference is less sure. In the transmission's longer slab r²SCAN leaves a force of 0.10 eV/Å on a relaxed atom.", "r²SCAN": 0.01, "PBEsol": 0.0, "LAK": 0.02}, {"member": "H as an interstitial at the Σ3 (112)[1-10] symmetric tilt boundary of CoSi2 (fluorite), 2.89 per nm²", "note": "The clean boundary has 1.71 fΩ m² in r²SCAN. From its start at the searched site the grains slid by 0.7 Å, and neighbours' distances changed by up to 0.6 Å. So the boundary has changed its form, and the added resistance includes that. In r²SCAN and PBEsol and LAK this cell or the clean one lacks the second, refined self-consistent run, so their difference is less sure.", "r²SCAN": -0.62, "PBEsol": -0.56, "LAK": -0.68}, {"member": "H as an interstitial at the Σ3 (112)[1-10] symmetric tilt boundary of NiAl (CsCl type), 2.49 per nm²", "note": "The clean boundary has 0.29 fΩ m² in r²SCAN.", "r²SCAN": 0.024, "PBEsol": 0.024, "LAK": 0.021}, {"member": "H as an interstitial at the Σ3 (112)[1-10] symmetric tilt boundary of RuAl (CsCl type), 2.29 per nm²", "note": "The clean boundary has 0.655 fΩ m² in r²SCAN.", "r²SCAN": -0.027, "PBEsol": -0.02, "LAK": -0.039}, {"member": "H as an interstitial at the Σ5 (210)[001] symmetric tilt boundary of Al3Sc (L12), 2.68 per nm²", "note": "The clean boundary has 1.54 fΩ m² in r²SCAN. In r²SCAN and PBEsol and LAK this cell or the clean one lacks the second, refined self-consistent run, so their difference is less sure.", "r²SCAN": 0.23, "PBEsol": 0.22, "LAK": 0.24}, {"member": "H as an interstitial at the Σ5 (210)[001] symmetric tilt boundary of NiAl (CsCl type), 2.73 per nm²", "note": "The clean boundary has 0.817 fΩ m² in r²SCAN. In r²SCAN and PBEsol and LAK this cell or the clean one lacks the second, refined self-consistent run, so their difference is less sure.", "r²SCAN": 0.043, "PBEsol": 0.042, "LAK": 0.046}, {"member": "H as an interstitial at the Σ5 (210)[001] symmetric tilt boundary of RuAl (CsCl type), 2.51 per nm²", "note": "The clean boundary has 1.81 fΩ m² in r²SCAN. In r²SCAN and PBEsol and LAK this cell or the clean one lacks the second, refined self-consistent run, so their difference is less sure. In the transmission's longer slab r²SCAN leaves a force of 0.16 eV/Å on a relaxed atom.", "r²SCAN": 0.22, "PBEsol": 0.18, "LAK": 0.28}, {"member": "H as an interstitial at the Σ5 (310)[001] symmetric tilt boundary of Al3Sc (L12), 1.89 per nm²", "note": "The clean boundary has 1.79 fΩ m² in r²SCAN. In r²SCAN and PBEsol and LAK this cell or the clean one lacks the second, refined self-consistent run, so their difference is less sure.", "r²SCAN": 0.13, "PBEsol": 0.11, "LAK": 0.13}, {"member": "H as an interstitial at the Σ5 (310)[001] symmetric tilt boundary of CoSi2 (fluorite), 1.12 per nm²", "note": "The clean boundary has 2.35 fΩ m² in r²SCAN. Few or none of the search's random starts led straight to this form, so a lower one may well exist. In r²SCAN and PBEsol and LAK this cell or the clean one lacks the second, refined self-consistent run, so their difference is less sure.", "r²SCAN": 0.16, "PBEsol": 0.16, "LAK": 0.17}, {"member": "H as an interstitial at the Σ5 (310)[001] symmetric tilt boundary of CuAl2 (θ phase), 2.2 per nm²", "note": "The clean boundary has 0.502 fΩ m² in r²SCAN. Its disturbed atoms lie in separate layers, or spread over more than 9 Å, so it may include a fault beside the named boundary, and its values are those of the whole. In r²SCAN the guest hardly binds to this boundary, if at all, so it wouldn't gather there. Its site lies 0.9 Å from the plane. In r²SCAN and PBEsol and LAK this cell or the clean one lacks the second, refined self-consistent run, so their difference is less sure.", "r²SCAN": 0.069, "PBEsol": 0.066, "LAK": 0.075}, {"member": "H as an interstitial at the Σ5 (310)[001] symmetric tilt boundary of NiAl (CsCl type), 3.86 per nm²", "note": "The clean boundary has 0.574 fΩ m² in r²SCAN.", "r²SCAN": 0.111, "PBEsol": 0.098, "LAK": 0.124}, {"member": "H as an interstitial at the Σ5 (310)[001] symmetric tilt boundary of RuAl (CsCl type), 3.55 per nm²", "note": "The clean boundary has 2.38 fΩ m² in r²SCAN. In the transmission's longer slab r²SCAN leaves a force of 0.11 eV/Å on a relaxed atom.", "r²SCAN": -0.27, "PBEsol": -0.28, "LAK": -0.23}, {"member": "H as an interstitial at the Σ7 (321)[-111] symmetric tilt boundary of NiAl (CsCl type), 3.26 per nm²", "note": "The clean boundary has 0.739 fΩ m² in r²SCAN. In r²SCAN and PBEsol and LAK this cell or the clean one lacks the second, refined self-consistent run, so their difference is less sure.", "r²SCAN": -0.113, "PBEsol": -0.105, "LAK": -0.141}, {"member": "H as an interstitial at the Σ7 (321)[-111] symmetric tilt boundary of RuAl (CsCl type), 3.0 per nm²", "note": "The clean boundary has 1.12 fΩ m² in r²SCAN. In r²SCAN and PBEsol and LAK this cell or the clean one lacks the second, refined self-consistent run, so their difference is less sure.", "r²SCAN": 0.32, "PBEsol": 0.28, "LAK": 0.37}, {"member": "H as an interstitial at the Σ9 (221)[1-10] symmetric tilt boundary of CoSi2 (fluorite), 2.36 per nm²", "note": "The clean boundary has 1.98 fΩ m² in r²SCAN. In r²SCAN and PBEsol and LAK this cell or the clean one lacks the second, refined self-consistent run, so their difference is less sure.", "r²SCAN": 0.14, "PBEsol": 0.13, "LAK": 0.15}, {"member": "H as an interstitial at the Σ9 (221)[1-10] symmetric tilt boundary of NiAl (CsCl type), 4.06 per nm²", "note": "The clean boundary has 1.11 fΩ m² in r²SCAN. Few or none of the search's random starts led straight to this form, so a lower one may well exist. In r²SCAN and PBEsol and LAK this cell or the clean one lacks the second, refined self-consistent run, so their difference is less sure.", "r²SCAN": 0.02, "PBEsol": 0.02, "LAK": 0.02}, {"member": "H as an interstitial at the Σ9 (221)[1-10] symmetric tilt boundary of RuAl (CsCl type), 3.75 per nm²", "note": "The clean boundary has 0.85 fΩ m² in r²SCAN. In r²SCAN and PBEsol and LAK this cell or the clean one lacks the second, refined self-consistent run, so their difference is less sure.", "r²SCAN": 0.121, "PBEsol": 0.097, "LAK": 0.143}, {"member": "H at the (10-11)[1-210] symmetric tilt boundary of Ru (hcp), 2.53 per nm²", "note": "The clean boundary has 0.284 fΩ m² in r²SCAN.", "r²SCAN": 0.019, "PBEsol": 0.018, "LAK": 0.019}, {"member": "H at the (10-12)[1-210] symmetric tilt boundary of Ru (hcp), 2.92 per nm²", "note": "The clean boundary has 0.544 fΩ m² in r²SCAN. In the transmission's longer slab r²SCAN leaves a force of 0.14 eV/Å on a relaxed atom.", "r²SCAN": -0.001, "PBEsol": -0.003, "LAK": 0.0}, {"member": "H at the (10-13)[1-210] symmetric tilt boundary of Ru (hcp), 2.25 per nm²", "note": "The clean boundary has 0.318 fΩ m² in r²SCAN. In r²SCAN and PBEsol and LAK this cell or the clean one lacks the second, refined self-consistent run, so their difference is less sure. In the transmission's longer slab r²SCAN leaves a force of 0.14 eV/Å on a relaxed atom.", "r²SCAN": 0.012, "PBEsol": 0.012, "LAK": 0.011}, {"member": "H at the (11-21)[1-100] symmetric tilt boundary of Ru (hcp), 2.39 per nm²", "note": "The clean boundary has 0.396 fΩ m² in r²SCAN. In r²SCAN the guest hardly binds to this boundary, if at all, so it wouldn't gather there. Its site lies 0.9 Å from the plane.", "r²SCAN": 0.026, "PBEsol": 0.025, "LAK": 0.026}, {"member": "H at the (11-22)[1-100] symmetric tilt boundary of Ru (hcp), 4.23 per nm²", "note": "The clean boundary has 0.392 fΩ m² in r²SCAN. In r²SCAN and PBEsol and LAK this cell or the clean one lacks the second, refined self-consistent run, so their difference is less sure.", "r²SCAN": 0.005, "PBEsol": 0.005, "LAK": 0.005}, {"member": "H at the (11-23)[1-100] symmetric tilt boundary of Ru (hcp), 3.63 per nm²", "note": "The clean boundary has 0.649 fΩ m² in r²SCAN. From its start at the searched site the grains slid by 0.4 Å, and neighbours' distances changed by up to 0.4 Å. So the boundary has changed its form, and the added resistance includes that. In r²SCAN and PBEsol and LAK this cell or the clean one lacks the second, refined self-consistent run, so their difference is less sure. In the transmission's longer slab r²SCAN leaves a force of 0.13 eV/Å on a relaxed atom.", "r²SCAN": -0.051, "PBEsol": -0.05, "LAK": -0.053}, {"member": "H at the (11-24)[1-100] symmetric tilt boundary of Ru (hcp), 3.1 per nm²", "note": "The clean boundary has 0.743 fΩ m² in r²SCAN. In r²SCAN and PBEsol and LAK this cell or the clean one lacks the second, refined self-consistent run, so their difference is less sure. In the transmission's longer slab r²SCAN leaves a force of 0.16 eV/Å on a relaxed atom.", "r²SCAN": -0.034, "PBEsol": -0.032, "LAK": -0.033}, {"member": "H at the (20-21)[1-210] symmetric tilt boundary of Ru (hcp), 4.18 per nm²", "note": "The clean boundary has 0.466 fΩ m² in r²SCAN. In r²SCAN and PBEsol and LAK this cell or the clean one lacks the second, refined self-consistent run, so their difference is less sure. In the transmission's longer slab r²SCAN leaves a force of 0.16 eV/Å on a relaxed atom.", "r²SCAN": 0.018, "PBEsol": 0.017, "LAK": 0.019}, {"member": "H at the (21-31) twin boundary of Ru (hcp), 3.21 per nm²", "note": "The clean boundary has 0.767 fΩ m² in r²SCAN. In r²SCAN and PBEsol and LAK this cell or the clean one lacks the second, refined self-consistent run, so their difference is less sure.", "r²SCAN": 0.004, "PBEsol": 0.006, "LAK": 0.004}, {"member": "H at the Σ11 (113)[1-10] symmetric tilt boundary of Al (fcc), 2.52 per nm²", "note": "The clean boundary has 0.347 fΩ m² in r²SCAN. In r²SCAN and PBEsol and LAK this cell or the clean one lacks the second, refined self-consistent run, so their difference is less sure.", "r²SCAN": 0.032, "PBEsol": 0.03, "LAK": 0.033}, {"member": "H at the Σ11 (113)[1-10] symmetric tilt boundary of Ir (fcc), 2.72 per nm²", "note": "The clean boundary has 0.284 fΩ m² in r²SCAN. In r²SCAN and PBEsol and LAK and PBEsol+SOC this cell or the clean one lacks the second, refined self-consistent run, so their difference is less sure.", "r²SCAN": 0.005, "PBEsol": 0.005, "LAK": 0.005, "PBEsol+SOC": 0.008}, {"member": "H at the Σ11 (113)[1-10] symmetric tilt boundary of Mo (bcc), 3.04 per nm²", "note": "The clean boundary has 0.858 fΩ m² in r²SCAN. In r²SCAN and PBEsol and LAK this cell or the clean one lacks the second, refined self-consistent run, so their difference is less sure. In the transmission's longer slab r²SCAN leaves a force of 0.16 eV/Å on a relaxed atom.", "r²SCAN": 0.011, "PBEsol": 0.011, "LAK": 0.009}, {"member": "H at the Σ11 (113)[1-10] symmetric tilt boundary of Rh (fcc), 2.78 per nm²", "note": "The clean boundary has 0.194 fΩ m² in r²SCAN.", "r²SCAN": 0.008, "PBEsol": 0.008, "LAK": 0.009}, {"member": "H at the Σ11 (332)[1-10] symmetric tilt boundary of Mo (bcc), 4.3 per nm²", "note": "The clean boundary has 0.914 fΩ m² in r²SCAN. In r²SCAN and PBEsol and LAK this cell or the clean one lacks the second, refined self-consistent run, so their difference is less sure. In the transmission's longer slab r²SCAN leaves a force of 0.13 eV/Å on a relaxed atom.", "r²SCAN": -0.01, "PBEsol": -0.009, "LAK": -0.01}, {"member": "H at the Σ13 (431)[-111] symmetric tilt boundary of Mo (bcc), 3.95 per nm²", "note": "The clean boundary has 0.811 fΩ m² in r²SCAN. In r²SCAN and PBEsol and LAK this cell or the clean one lacks the second, refined self-consistent run, so their difference is less sure. In the transmission's longer slab r²SCAN leaves a force of 0.12 eV/Å on a relaxed atom.", "r²SCAN": -0.029, "PBEsol": -0.028, "LAK": -0.029}, {"member": "H at the Σ13 (510)[001] symmetric tilt boundary of Mo (bcc), 3.95 per nm²", "note": "The clean boundary has 0.588 fΩ m² in r²SCAN. In r²SCAN and PBEsol and LAK this cell or the clean one lacks the second, refined self-consistent run, so their difference is less sure.", "r²SCAN": -0.069, "PBEsol": -0.057, "LAK": -0.08}, {"member": "H at the Σ13 (510)[001] symmetric tilt boundary of W (bcc), 3.91 per nm²", "note": "The clean boundary has 0.788 fΩ m² in r²SCAN. In r²SCAN and PBEsol and LAK and PBEsol+SOC this cell or the clean one lacks the second, refined self-consistent run, so their difference is less sure.", "r²SCAN": -0.088, "PBEsol": -0.066, "LAK": -0.095, "PBEsol+SOC": -0.073}, {"member": "H at the Σ17 (530)[001] symmetric tilt boundary of Mo (bcc), 3.46 per nm²", "note": "The clean boundary has 0.86 fΩ m² in r²SCAN. From its start at the searched site the grains slid by 0.2 Å, and neighbours' distances changed by up to 1.0 Å. So the boundary has changed its form, and the added resistance includes that. In r²SCAN and PBEsol and LAK this cell or the clean one lacks the second, refined self-consistent run, so their difference is less sure.", "r²SCAN": -0.017, "PBEsol": -0.014, "LAK": -0.03}, {"member": "H at the Σ19 (116)[1-10] symmetric tilt boundary of Mo (bcc), 3.27 per nm²", "note": "The clean boundary has 0.851 fΩ m² in r²SCAN. In r²SCAN and PBEsol and LAK this cell or the clean one lacks the second, refined self-consistent run, so their difference is less sure.", "r²SCAN": -0.037, "PBEsol": -0.03, "LAK": -0.046}, {"member": "H at the Σ3 (110) twist boundary of Mo (bcc), 2.37 per nm²", "note": "The clean boundary has 0.76 fΩ m² in r²SCAN. In r²SCAN and PBEsol and LAK this cell or the clean one lacks the second, refined self-consistent run, so their difference is less sure.", "r²SCAN": 0.038, "PBEsol": 0.031, "LAK": 0.043}, {"member": "H at the Σ3 (111)[1-10] symmetric tilt boundary of Al (fcc), 2.89 per nm²", "note": "The clean boundary has 0.136 fΩ m² in r²SCAN. In r²SCAN the guest hardly binds to this boundary, if at all, so it wouldn't gather there. Its site lies 0.6 Å from the plane. In r²SCAN and PBEsol and LAK this cell or the clean one lacks the second, refined self-consistent run, so their difference is less sure.", "r²SCAN": 0.086, "PBEsol": 0.068, "LAK": 0.093}, {"member": "H at the Σ3 (111)[1-10] symmetric tilt boundary of Ir (fcc), 3.12 per nm²", "note": "The clean boundary has 0.0979 fΩ m² in r²SCAN. In r²SCAN the guest hardly binds to this boundary, if at all, so it wouldn't gather there. Its site lies 1.1 Å from the plane. In r²SCAN and PBEsol and LAK and PBEsol+SOC this cell or the clean one lacks the second, refined self-consistent run, so their difference is less sure.", "r²SCAN": 0.0132, "PBEsol": 0.011, "LAK": 0.0153, "PBEsol+SOC": 0.013}, {"member": "H at the Σ3 (111)[1-10] symmetric tilt boundary of Mo (bcc), 2.91 per nm²", "note": "The clean boundary has 0.784 fΩ m² in r²SCAN.", "r²SCAN": 0.082, "PBEsol": 0.082, "LAK": 0.092}, {"member": "H at the Σ3 (111)[1-10] symmetric tilt boundary of Rh (fcc), 3.2 per nm²", "note": "The clean boundary has 0.0736 fΩ m² in r²SCAN. In r²SCAN the guest hardly binds to this boundary, if at all, so it wouldn't gather there. Its site lies 1.1 Å from the plane. In r²SCAN and PBEsol and LAK this cell or the clean one lacks the second, refined self-consistent run, so their difference is less sure.", "r²SCAN": 0.0113, "PBEsol": 0.0091, "LAK": 0.0129}, {"member": "H at the Σ3 (111)[1-10] symmetric tilt boundary of W (bcc), 2.87 per nm²", "note": "The clean boundary has 1.47 fΩ m² in r²SCAN. In r²SCAN and PBEsol and LAK and PBEsol+SOC this cell or the clean one lacks the second, refined self-consistent run, so their difference is less sure.", "r²SCAN": 0.07, "PBEsol": 0.04, "LAK": 0.13, "PBEsol+SOC": 0.05}, {"member": "H at the Σ3 (112)[1-10] symmetric tilt boundary of Al (fcc), 2.56 per nm²", "note": "The clean boundary has 0.339 fΩ m² in r²SCAN. In r²SCAN and PBEsol and LAK this cell or the clean one lacks the second, refined self-consistent run, so their difference is less sure.", "r²SCAN": 0.057, "PBEsol": 0.045, "LAK": 0.061}, {"member": "H at the Σ3 (112)[1-10] symmetric tilt boundary of Ir (fcc), 2.76 per nm²", "note": "The clean boundary has 0.575 fΩ m² in r²SCAN. In r²SCAN and PBEsol and LAK and PBEsol+SOC this cell or the clean one lacks the second, refined self-consistent run, so their difference is less sure. An atom moved by 0.3 Å in the last relaxation, so this form differs from the bicrystal's.", "r²SCAN": -0.031, "PBEsol": -0.031, "LAK": -0.034, "PBEsol+SOC": -0.026}, {"member": "H at the Σ3 (112)[1-10] symmetric tilt boundary of Mo (bcc), 2.74 per nm²", "note": "The clean boundary has 0.653 fΩ m² in r²SCAN. In the transmission's longer slab r²SCAN leaves a force of 0.11 eV/Å on a relaxed atom.", "r²SCAN": 0.006, "PBEsol": -0.001, "LAK": 0.017}, {"member": "H at the Σ3 (112)[1-10] symmetric tilt boundary of Rh (fcc), 2.83 per nm²", "note": "The clean boundary has 0.368 fΩ m² in r²SCAN. In r²SCAN and PBEsol and LAK this cell or the clean one lacks the second, refined self-consistent run, so their difference is less sure.", "r²SCAN": -0.005, "PBEsol": -0.01, "LAK": 0.0}, {"member": "H at the Σ3 (112)[1-10] symmetric tilt boundary of W (bcc), 2.71 per nm²", "note": "The clean boundary has 0.995 fΩ m² in r²SCAN. In r²SCAN and PBEsol and LAK and PBEsol+SOC this cell or the clean one lacks the second, refined self-consistent run, so their difference is less sure.", "r²SCAN": -0.008, "PBEsol": -0.008, "LAK": -0.02, "PBEsol+SOC": 0.02}, {"member": "H at the Σ5 (001) twist boundary of Ir (fcc), 2.71 per nm²", "note": "The clean boundary has 0.604 fΩ m² in r²SCAN. In r²SCAN and PBEsol and LAK and PBEsol+SOC this cell or the clean one lacks the second, refined self-consistent run, so their difference is less sure.", "r²SCAN": 0.025, "PBEsol": 0.023, "LAK": 0.027, "PBEsol+SOC": 0.026}, {"member": "H at the Σ5 (001) twist boundary of Mo (bcc), 2.01 per nm²", "note": "The clean boundary has 1.12 fΩ m² in r²SCAN. In r²SCAN and PBEsol and LAK this cell or the clean one lacks the second, refined self-consistent run, so their difference is less sure. In the transmission's longer slab r²SCAN leaves a force of 0.11 eV/Å on a relaxed atom.", "r²SCAN": 0.09, "PBEsol": 0.08, "LAK": 0.11}, {"member": "H at the Σ5 (001) twist boundary of Rh (fcc), 2.77 per nm²", "note": "The clean boundary has 0.398 fΩ m² in r²SCAN. In r²SCAN and PBEsol and LAK this cell or the clean one lacks the second, refined self-consistent run, so their difference is less sure.", "r²SCAN": 0.019, "PBEsol": 0.019, "LAK": 0.02}, {"member": "H at the Σ5 (210)[001] symmetric tilt boundary of Al (fcc), 2.8 per nm²", "note": "The clean boundary has 0.437 fΩ m² in r²SCAN. In r²SCAN and PBEsol and LAK this cell or the clean one lacks the second, refined self-consistent run, so their difference is less sure.", "r²SCAN": 0.048, "PBEsol": 0.037, "LAK": 0.053}, {"member": "H at the Σ5 (210)[001] symmetric tilt boundary of Ir (fcc), 3.03 per nm²", "note": "The clean boundary has 0.458 fΩ m² in r²SCAN.", "r²SCAN": -0.015, "PBEsol": -0.016, "LAK": -0.018, "PBEsol+SOC": -0.014}, {"member": "H at the Σ5 (210)[001] symmetric tilt boundary of Mo (bcc), 1.13 per nm²", "note": "The clean boundary has 0.946 fΩ m² in r²SCAN. In r²SCAN and PBEsol and LAK this cell or the clean one lacks the second, refined self-consistent run, so their difference is less sure.", "r²SCAN": 0.012, "PBEsol": 0.008, "LAK": 0.016}, {"member": "H at the Σ5 (210)[001] symmetric tilt boundary of Rh (fcc), 3.1 per nm²", "note": "The clean boundary has 0.309 fΩ m² in r²SCAN. In r²SCAN and PBEsol and LAK this cell or the clean one lacks the second, refined self-consistent run, so their difference is less sure. In the transmission's longer slab r²SCAN leaves a force of 0.11 eV/Å on a relaxed atom.", "r²SCAN": 0.002, "PBEsol": 0.0, "LAK": 0.003}, {"member": "H at the Σ5 (210)[001] symmetric tilt boundary of W (bcc), 1.11 per nm²", "note": "The clean boundary has 1.42 fΩ m² in r²SCAN. In r²SCAN and PBEsol and LAK and PBEsol+SOC this cell or the clean one lacks the second, refined self-consistent run, so their difference is less sure. In the transmission's longer slab r²SCAN leaves a force of 0.14 eV/Å on a relaxed atom.", "r²SCAN": 0.0, "PBEsol": 0.01, "LAK": 0.0, "PBEsol+SOC": 0.01}, {"member": "H at the Σ5 (310)[001] symmetric tilt boundary of Al (fcc), 3.96 per nm²", "note": "The clean boundary has 0.345 fΩ m² in r²SCAN. From its start at the searched site the grains slid by 0.6 Å, and neighbours' distances changed by up to 0.4 Å. So the boundary has changed its form, and the added resistance includes that. In r²SCAN and PBEsol and LAK this cell or the clean one lacks the second, refined self-consistent run, so their difference is less sure.", "r²SCAN": 0.075, "PBEsol": 0.06, "LAK": 0.079}, {"member": "H at the Σ5 (310)[001] symmetric tilt boundary of Ir (fcc), 4.28 per nm²", "note": "The clean boundary has 0.789 fΩ m² in r²SCAN. In r²SCAN and PBEsol and LAK and PBEsol+SOC this cell or the clean one lacks the second, refined self-consistent run, so their difference is less sure. In the transmission's longer slab r²SCAN leaves a force of 0.10 eV/Å on a relaxed atom.", "r²SCAN": 0.017, "PBEsol": 0.007, "LAK": 0.026, "PBEsol+SOC": -0.006}, {"member": "H at the Σ5 (310)[001] symmetric tilt boundary of Mo (bcc), 3.19 per nm²", "note": "The clean boundary has 0.666 fΩ m² in r²SCAN.", "r²SCAN": 0.058, "PBEsol": 0.063, "LAK": 0.053}, {"member": "H at the Σ5 (310)[001] symmetric tilt boundary of Rh (fcc), 4.38 per nm²", "note": "The clean boundary has 0.525 fΩ m² in r²SCAN. In r²SCAN and PBEsol and LAK this cell or the clean one lacks the second, refined self-consistent run, so their difference is less sure. In the transmission's longer slab r²SCAN leaves a force of 0.12 eV/Å on a relaxed atom.", "r²SCAN": 0.012, "PBEsol": 0.009, "LAK": 0.015}, {"member": "H at the Σ5 (310)[001] symmetric tilt boundary of W (bcc), 3.15 per nm²", "note": "The clean boundary has 1.13 fΩ m² in r²SCAN. In r²SCAN and PBEsol and LAK and PBEsol+SOC this cell or the clean one lacks the second, refined self-consistent run, so their difference is less sure.", "r²SCAN": -0.04, "PBEsol": 0.0, "LAK": -0.06, "PBEsol+SOC": -0.03}, {"member": "H at the Σ7 (0001) twist boundary of Ru (hcp), 2.26 per nm²", "note": "The clean boundary has 0.627 fΩ m² in r²SCAN. In r²SCAN and PBEsol and LAK this cell or the clean one lacks the second, refined self-consistent run, so their difference is less sure.", "r²SCAN": 0.014, "PBEsol": 0.014, "LAK": 0.014}, {"member": "H at the Σ7 (21-30)[0001] symmetric tilt boundary of Ru (hcp), 3.28 per nm²", "note": "The clean boundary has 0.576 fΩ m² in r²SCAN.", "r²SCAN": 0.014, "PBEsol": 0.014, "LAK": 0.015}, {"member": "H at the Σ7 (321)[-111] symmetric tilt boundary of Ir (fcc), 3.62 per nm²", "note": "The clean boundary has 0.755 fΩ m² in r²SCAN. In r²SCAN and PBEsol and LAK and PBEsol+SOC this cell or the clean one lacks the second, refined self-consistent run, so their difference is less sure.", "r²SCAN": -0.054, "PBEsol": -0.048, "LAK": -0.069, "PBEsol+SOC": -0.037}, {"member": "H at the Σ7 (321)[-111] symmetric tilt boundary of Mo (bcc), 2.69 per nm²", "note": "The clean boundary has 0.767 fΩ m² in r²SCAN. In r²SCAN and PBEsol and LAK this cell or the clean one lacks the second, refined self-consistent run, so their difference is less sure. In the transmission's longer slab r²SCAN leaves a force of 0.12 eV/Å on a relaxed atom.", "r²SCAN": 0.006, "PBEsol": 0.006, "LAK": 0.004}, {"member": "H at the Σ7 (321)[-111] symmetric tilt boundary of Rh (fcc), 3.7 per nm²", "note": "The clean boundary has 0.503 fΩ m² in r²SCAN. In r²SCAN and PBEsol and LAK this cell or the clean one lacks the second, refined self-consistent run, so their difference is less sure.", "r²SCAN": -0.013, "PBEsol": -0.014, "LAK": -0.01}, {"member": "H at the Σ7 (321)[-111] symmetric tilt boundary of W (bcc), 2.66 per nm²", "note": "The clean boundary has 1.17 fΩ m² in r²SCAN. In r²SCAN and PBEsol and LAK and PBEsol+SOC this cell or the clean one lacks the second, refined self-consistent run, so their difference is less sure. In the transmission's longer slab r²SCAN leaves a force of 0.11 eV/Å on a relaxed atom.", "r²SCAN": -0.01, "PBEsol": -0.02, "LAK": -0.05, "PBEsol+SOC": 0.0}, {"member": "H at the Σ9 (114)[1-10] symmetric tilt boundary of Ir (fcc), 3.19 per nm²", "note": "The clean boundary has 0.55 fΩ m² in r²SCAN. Few or none of the search's random starts led straight to this form, so a lower one may well exist. In r²SCAN and PBEsol and LAK and PBEsol+SOC this cell or the clean one lacks the second, refined self-consistent run, so their difference is less sure.", "r²SCAN": -0.041, "PBEsol": -0.041, "LAK": -0.043, "PBEsol+SOC": -0.047}, {"member": "H at the Σ9 (114)[1-10] symmetric tilt boundary of Mo (bcc), 2.37 per nm²", "note": "The clean boundary has 0.891 fΩ m² in r²SCAN. In LAK: the program didn't reach its target for the k-points.", "r²SCAN": -0.023, "PBEsol": -0.016, "LAK": -0.033}, {"member": "H at the Σ9 (114)[1-10] symmetric tilt boundary of Rh (fcc), 3.26 per nm²", "note": "The clean boundary has 0.41 fΩ m² in r²SCAN. In r²SCAN and PBEsol and LAK this cell or the clean one lacks the second, refined self-consistent run, so their difference is less sure. An atom moved by 1.3 Å in the last relaxation, so this form differs from the bicrystal's.", "r²SCAN": 0.031, "PBEsol": 0.032, "LAK": 0.028}, {"member": "H at the Σ9 (114)[1-10] symmetric tilt boundary of W (bcc), 2.35 per nm²", "note": "The clean boundary has 1.32 fΩ m² in r²SCAN. In r²SCAN and PBEsol and LAK and PBEsol+SOC this cell or the clean one lacks the second, refined self-consistent run, so their difference is less sure. In the transmission's longer slab r²SCAN leaves a force of 0.11 eV/Å on a relaxed atom.", "r²SCAN": -0.01, "PBEsol": 0.0, "LAK": -0.04, "PBEsol+SOC": -0.04}, {"member": "H at the Σ9 (221)[1-10] symmetric tilt boundary of Ir (fcc), 2.25 per nm²", "note": "The clean boundary has 0.634 fΩ m² in r²SCAN. In r²SCAN and PBEsol and LAK and PBEsol+SOC this cell or the clean one lacks the second, refined self-consistent run, so their difference is less sure.", "r²SCAN": 0.024, "PBEsol": 0.026, "LAK": 0.027, "PBEsol+SOC": 0.022}, {"member": "H at the Σ9 (221)[1-10] symmetric tilt boundary of Mo (bcc), 3.36 per nm²", "note": "The clean boundary has 0.894 fΩ m² in r²SCAN. In r²SCAN and PBEsol and LAK this cell or the clean one lacks the second, refined self-consistent run, so their difference is less sure. In the transmission's longer slab r²SCAN leaves a force of 0.11 eV/Å on a relaxed atom.", "r²SCAN": 0.036, "PBEsol": 0.044, "LAK": 0.036}, {"member": "H at the Σ9 (221)[1-10] symmetric tilt boundary of Rh (fcc), 2.31 per nm²", "note": "The clean boundary has 0.404 fΩ m² in r²SCAN. In r²SCAN and PBEsol and LAK this cell or the clean one lacks the second, refined self-consistent run, so their difference is less sure.", "r²SCAN": 0.003, "PBEsol": 0.004, "LAK": 0.003}, {"member": "H at the Σ9 (221)[1-10] symmetric tilt boundary of W (bcc), 1.11 per nm²", "note": "The clean boundary has 1.84 fΩ m² in r²SCAN. In r²SCAN and PBEsol and LAK this cell or the clean one lacks the second, refined self-consistent run, so their difference is less sure. In the transmission's longer slab r²SCAN leaves a force of 0.15 eV/Å on a relaxed atom. In PBEsol+SOC the clean boundary gave no result. Its last try ran out of memory. On a GPU, at least one of this record's transmissions in that method had passed its time limit.", "r²SCAN": 0.03, "PBEsol": 0.04, "LAK": -0.02}], "agreement": {"margin": 0.004, "all methods": {"on_each_member's_sign": {"agree": 92, "disagree": 3, "too_close_to_tell": 12}, "on_each_pair's_order": {"agree": 5105, "disagree": 197, "too_close_to_tell": 369}}, "PBEsol against r²SCAN": {"on_each_member's_sign": {"agree": 98, "disagree": 0, "too_close_to_tell": 9}, "on_each_pair's_order": {"agree": 5276, "disagree": 45, "too_close_to_tell": 350}, "mean_difference": -0.0067, "mean_absolute_difference_as_percent_of_the_mean_size": 11.1, "mean_absolute_difference_in_changes_between_members_as_percent_of_their_mean_size": 11.4}, "LAK against r²SCAN": {"on_each_member's_sign": {"agree": 99, "disagree": 1, "too_close_to_tell": 7}, "on_each_pair's_order": {"agree": 5276, "disagree": 90, "too_close_to_tell": 305}, "mean_difference": 0.0115, "mean_absolute_difference_as_percent_of_the_mean_size": 17.1, "mean_absolute_difference_in_changes_between_members_as_percent_of_their_mean_size": 18.8}, "PBEsol+SOC against r²SCAN": {"on_each_member's_sign": {"agree": 12, "disagree": 2, "too_close_to_tell": 2}, "on_each_pair's_order": {"agree": 98, "disagree": 11, "too_close_to_tell": 11}, "mean_difference": 0.00117, "mean_absolute_difference_as_percent_of_the_mean_size": 40.2, "mean_absolute_difference_in_changes_between_members_as_percent_of_their_mean_size": 40.8}}}, {"quantity": "the added resistance, in % of the clean boundary's", "methods_and_checks": [{"for": ["H at the Σ11 (113)[1-10] symmetric tilt boundary of Cu (fcc), 3.14 per nm²", "H at the Σ11 (332)[1-10] symmetric tilt boundary of Cu (fcc), 3.34 per nm²", "H at the Σ13 (320)[001] symmetric tilt boundary of Cu (fcc), 4.34 per nm²", "H at the Σ13 (431)[-111] symmetric tilt boundary of Cu (fcc), 3.07 per nm²", "H at the Σ13 (510)[001] symmetric tilt boundary of Cu (fcc), 3.07 per nm²", "H at the Σ17 (410)[001] symmetric tilt boundary of Cu (fcc), 3.79 per nm²", "H at the Σ19 (331)[1-10] symmetric tilt boundary of Cu (fcc), 3.59 per nm²", "H at the Σ27 (115)[1-10] symmetric tilt boundary of Cu (fcc), 3.01 per nm²", "H at the Σ3 (111)[1-10] symmetric tilt boundary of Cu (fcc), 3.01 per nm²", "H at the Σ3 (112)[1-10] symmetric tilt boundary of Cu (fcc), 3.19 per nm²", "H at the Σ5 (001) twist boundary of Cu (fcc), 3.13 per nm²", "H at the Σ5 (210)[001] symmetric tilt boundary of Cu (fcc), 3.5 per nm²", "H at the Σ5 (310)[001] symmetric tilt boundary of Cu (fcc), 2.47 per nm²", "H at the Σ7 (111) twist boundary of Cu (fcc), 2.58 per nm²", "H at the Σ7 (321)[-111] symmetric tilt boundary of Cu (fcc), 4.18 per nm²", "H at the Σ9 (114)[1-10] symmetric tilt boundary of Cu (fcc), 3.69 per nm²", "H at the Σ9 (221)[1-10] symmetric tilt boundary of Cu (fcc), 2.61 per nm²", "H as an interstitial at the (011) twin boundary of NiSi (MnP type), 3.01 per nm²", "H as an interstitial at the (011) twin boundary of TiSi2 (C54), 3.53 per nm²", "H as an interstitial at the (101) twin boundary of NiSi (MnP type), 1.98 per nm²", "H as an interstitial at the (101) twin boundary of TiSi2 (C54), 2.49 per nm²", "H as an interstitial at the (101)[010] symmetric tilt boundary of CuAl2 (θ phase), 4.34 per nm²", "H as an interstitial at the (110) twin boundary of NiSi (MnP type), 2.94 per nm²", "H as an interstitial at the (111) twin boundary of NiSi (MnP type), 2.63 per nm²", "H as an interstitial at the (112)[1-10] symmetric tilt boundary of CuAl2 (θ phase), 1.21 per nm²", "H as an interstitial at the (112)[1-10] symmetric tilt boundary of MoSi2 (C11b), 2.44 per nm²", "H as an interstitial at the (113) twin boundary of TiSi2 (C54), 2.79 per nm²", "H as an interstitial at the (131) twin boundary of TiSi2 (C54), 2.74 per nm²", "H as an interstitial at the (211) twin boundary of CuAl2 (θ phase), 2.71 per nm²", "H as an interstitial at the Σ11 (113)[1-10] symmetric tilt boundary of Al3Sc (L12), 1.81 per nm²", "H as an interstitial at the Σ11 (113)[1-10] symmetric tilt boundary of CoSi2 (fluorite), 2.13 per nm²", "H as an interstitial at the Σ3 (111)[1-10] symmetric tilt boundary of NiAl (CsCl type), 3.52 per nm²", "H as an interstitial at the Σ3 (111)[1-10] symmetric tilt boundary of RuAl (CsCl type), 3.24 per nm²", "H as an interstitial at the Σ3 (112)[1-10] symmetric tilt boundary of Al3Sc (L12), 1.22 per nm²", "H as an interstitial at the Σ3 (112)[1-10] symmetric tilt boundary of CoSi2 (fluorite), 2.89 per nm²", "H as an interstitial at the Σ3 (112)[1-10] symmetric tilt boundary of NiAl (CsCl type), 2.49 per nm²", "H as an interstitial at the Σ3 (112)[1-10] symmetric tilt boundary of RuAl (CsCl type), 2.29 per nm²", "H as an interstitial at the Σ5 (210)[001] symmetric tilt boundary of Al3Sc (L12), 2.68 per nm²", "H as an interstitial at the Σ5 (210)[001] symmetric tilt boundary of NiAl (CsCl type), 2.73 per nm²", "H as an interstitial at the Σ5 (210)[001] symmetric tilt boundary of RuAl (CsCl type), 2.51 per nm²", "H as an interstitial at the Σ5 (310)[001] symmetric tilt boundary of Al3Sc (L12), 1.89 per nm²", "H as an interstitial at the Σ5 (310)[001] symmetric tilt boundary of CoSi2 (fluorite), 1.12 per nm²", "H as an interstitial at the Σ5 (310)[001] symmetric tilt boundary of CuAl2 (θ phase), 2.2 per nm²", "H as an interstitial at the Σ5 (310)[001] symmetric tilt boundary of NiAl (CsCl type), 3.86 per nm²", "H as an interstitial at the Σ5 (310)[001] symmetric tilt boundary of RuAl (CsCl type), 3.55 per nm²", "H as an interstitial at the Σ7 (321)[-111] symmetric tilt boundary of NiAl (CsCl type), 3.26 per nm²", "H as an interstitial at the Σ7 (321)[-111] symmetric tilt boundary of RuAl (CsCl type), 3.0 per nm²", "H as an interstitial at the Σ9 (221)[1-10] symmetric tilt boundary of CoSi2 (fluorite), 2.36 per nm²", "H as an interstitial at the Σ9 (221)[1-10] symmetric tilt boundary of NiAl (CsCl type), 4.06 per nm²", "H as an interstitial at the Σ9 (221)[1-10] symmetric tilt boundary of RuAl (CsCl type), 3.75 per nm²", "H at the (10-11)[1-210] symmetric tilt boundary of Ru (hcp), 2.53 per nm²", "H at the (10-12)[1-210] symmetric tilt boundary of Ru (hcp), 2.92 per nm²", "H at the (10-13)[1-210] symmetric tilt boundary of Ru (hcp), 2.25 per nm²", "H at the (11-21)[1-100] symmetric tilt boundary of Ru (hcp), 2.39 per nm²", "H at the (11-22)[1-100] symmetric tilt boundary of Ru (hcp), 4.23 per nm²", "H at the (11-23)[1-100] symmetric tilt boundary of Ru (hcp), 3.63 per nm²", "H at the (11-24)[1-100] symmetric tilt boundary of Ru (hcp), 3.1 per nm²", "H at the (20-21)[1-210] symmetric tilt boundary of Ru (hcp), 4.18 per nm²", "H at the (21-31) twin boundary of Ru (hcp), 3.21 per nm²", "H at the Σ11 (113)[1-10] symmetric tilt boundary of Al (fcc), 2.52 per nm²", "H at the Σ11 (113)[1-10] symmetric tilt boundary of Mo (bcc), 3.04 per nm²", "H at the Σ11 (113)[1-10] symmetric tilt boundary of Rh (fcc), 2.78 per nm²", "H at the Σ11 (332)[1-10] symmetric tilt boundary of Mo (bcc), 4.3 per nm²", "H at the Σ13 (431)[-111] symmetric tilt boundary of Mo (bcc), 3.95 per nm²", "H at the Σ13 (510)[001] symmetric tilt boundary of Mo (bcc), 3.95 per nm²", "H at the Σ17 (530)[001] symmetric tilt boundary of Mo (bcc), 3.46 per nm²", "H at the Σ19 (116)[1-10] symmetric tilt boundary of Mo (bcc), 3.27 per nm²", "H at the Σ3 (110) twist boundary of Mo (bcc), 2.37 per nm²", "H at the Σ3 (111)[1-10] symmetric tilt boundary of Al (fcc), 2.89 per nm²", "H at the Σ3 (111)[1-10] symmetric tilt boundary of Mo (bcc), 2.91 per nm²", "H at the Σ3 (111)[1-10] symmetric tilt boundary of Rh (fcc), 3.2 per nm²", "H at the Σ3 (112)[1-10] symmetric tilt boundary of Al (fcc), 2.56 per nm²", "H at the Σ3 (112)[1-10] symmetric tilt boundary of Mo (bcc), 2.74 per nm²", "H at the Σ3 (112)[1-10] symmetric tilt boundary of Rh (fcc), 2.83 per nm²", "H at the Σ5 (001) twist boundary of Mo (bcc), 2.01 per nm²", "H at the Σ5 (001) twist boundary of Rh (fcc), 2.77 per nm²", "H at the Σ5 (210)[001] symmetric tilt boundary of Al (fcc), 2.8 per nm²", "H at the Σ5 (210)[001] symmetric tilt boundary of Mo (bcc), 1.13 per nm²", "H at the Σ5 (210)[001] symmetric tilt boundary of Rh (fcc), 3.1 per nm²", "H at the Σ5 (310)[001] symmetric tilt boundary of Al (fcc), 3.96 per nm²", "H at the Σ5 (310)[001] symmetric tilt boundary of Mo (bcc), 3.19 per nm²", "H at the Σ5 (310)[001] symmetric tilt boundary of Rh (fcc), 4.38 per nm²", "H at the Σ7 (0001) twist boundary of Ru (hcp), 2.26 per nm²", "H at the Σ7 (21-30)[0001] symmetric tilt boundary of Ru (hcp), 3.28 per nm²", "H at the Σ7 (321)[-111] symmetric tilt boundary of Mo (bcc), 2.69 per nm²", "H at the Σ7 (321)[-111] symmetric tilt boundary of Rh (fcc), 3.7 per nm²", "H at the Σ9 (114)[1-10] symmetric tilt boundary of Mo (bcc), 2.37 per nm²", "H at the Σ9 (114)[1-10] symmetric tilt boundary of Rh (fcc), 3.26 per nm²", "H at the Σ9 (221)[1-10] symmetric tilt boundary of Mo (bcc), 3.36 per nm²", "H at the Σ9 (221)[1-10] symmetric tilt boundary of Rh (fcc), 2.31 per nm²", "H at the Σ9 (221)[1-10] symmetric tilt boundary of W (bcc), 1.11 per nm²"], "about": "Landauer transmission from plane-wave DFT, in r²SCAN, PBEsol and LAK (the meta-GGA of Lebeda, Aschebrock and Kümmel), across one flat, ordered boundary that r²SCAN relaxed from potentials' proposals. The resistance leaves out the perfect crystals' ballistic one. We found no usable measurement of what a known amount of an impurity adds to a boundary's resistance. On elemental metals' clean boundaries this method missed its lab check, as in earlier studies, since real polycrystals resisted up to several times as much. The guests are an ordered array, relaxed from the lowest site that a dilute search found."}, {"for": ["H at the Σ11 (113)[1-10] symmetric tilt boundary of Ir (fcc), 2.72 per nm²", "H at the Σ13 (510)[001] symmetric tilt boundary of W (bcc), 3.91 per nm²", "H at the Σ3 (111)[1-10] symmetric tilt boundary of Ir (fcc), 3.12 per nm²", "H at the Σ3 (111)[1-10] symmetric tilt boundary of W (bcc), 2.87 per nm²", "H at the Σ3 (112)[1-10] symmetric tilt boundary of Ir (fcc), 2.76 per nm²", "H at the Σ3 (112)[1-10] symmetric tilt boundary of W (bcc), 2.71 per nm²", "H at the Σ5 (001) twist boundary of Ir (fcc), 2.71 per nm²", "H at the Σ5 (210)[001] symmetric tilt boundary of Ir (fcc), 3.03 per nm²", "H at the Σ5 (210)[001] symmetric tilt boundary of W (bcc), 1.11 per nm²", "H at the Σ5 (310)[001] symmetric tilt boundary of Ir (fcc), 4.28 per nm²", "H at the Σ5 (310)[001] symmetric tilt boundary of W (bcc), 3.15 per nm²", "H at the Σ7 (321)[-111] symmetric tilt boundary of Ir (fcc), 3.62 per nm²", "H at the Σ7 (321)[-111] symmetric tilt boundary of W (bcc), 2.66 per nm²", "H at the Σ9 (114)[1-10] symmetric tilt boundary of Ir (fcc), 3.19 per nm²", "H at the Σ9 (114)[1-10] symmetric tilt boundary of W (bcc), 2.35 per nm²", "H at the Σ9 (221)[1-10] symmetric tilt boundary of Ir (fcc), 2.25 per nm²"], "about": "Landauer transmission from plane-wave DFT, in r²SCAN, PBEsol, LAK (the meta-GGA of Lebeda, Aschebrock and Kümmel) and PBEsol+SOC (with spin–orbit coupling), across one flat, ordered boundary that r²SCAN relaxed from potentials' proposals. The resistance leaves out the perfect crystals' ballistic one. We found no usable measurement of what a known amount of an impurity adds to a boundary's resistance. On elemental metals' clean boundaries this method missed its lab check, as in earlier studies, since real polycrystals resisted up to several times as much. The guests are an ordered array, relaxed from the lowest site that a dilute search found."}], "members": [{"member": "H at the Σ11 (113)[1-10] symmetric tilt boundary of Cu (fcc), 3.14 per nm²", "note": "The clean boundary has 0.065 fΩ m² in r²SCAN.", "r²SCAN": 97.0, "PBEsol": 84.0, "LAK": 101.0}, {"member": "H at the Σ11 (332)[1-10] symmetric tilt boundary of Cu (fcc), 3.34 per nm²", "note": "The clean boundary has 0.183 fΩ m² in r²SCAN. In r²SCAN and PBEsol and LAK this cell or the clean one lacks the second, refined self-consistent run, so their difference is less sure.", "r²SCAN": 42.0, "PBEsol": 36.0, "LAK": 46.0}, {"member": "H at the Σ13 (320)[001] symmetric tilt boundary of Cu (fcc), 4.34 per nm²", "note": "The clean boundary has 0.117 fΩ m² in r²SCAN. In r²SCAN and PBEsol and LAK this cell or the clean one lacks the second, refined self-consistent run, so their difference is less sure.", "r²SCAN": 65.0, "PBEsol": 59.0, "LAK": 68.0}, {"member": "H at the Σ13 (431)[-111] symmetric tilt boundary of Cu (fcc), 3.07 per nm²", "note": "The clean boundary has 0.141 fΩ m² in r²SCAN. From its start at the searched site the grains slid by 0.5 Å, and neighbours' distances changed by up to 0.6 Å. So the boundary has changed its form, and the added resistance includes that. In r²SCAN and PBEsol and LAK this cell or the clean one lacks the second, refined self-consistent run, so their difference is less sure.", "r²SCAN": 54.0, "PBEsol": 46.0, "LAK": 57.0}, {"member": "H at the Σ13 (510)[001] symmetric tilt boundary of Cu (fcc), 3.07 per nm²", "note": "The clean boundary has 0.112 fΩ m² in r²SCAN. In r²SCAN and PBEsol and LAK this cell or the clean one lacks the second, refined self-consistent run, so their difference is less sure.", "r²SCAN": 71.0, "PBEsol": 65.0, "LAK": 75.0}, {"member": "H at the Σ17 (410)[001] symmetric tilt boundary of Cu (fcc), 3.79 per nm²", "note": "The clean boundary has 0.129 fΩ m² in r²SCAN. In r²SCAN and PBEsol and LAK this cell or the clean one lacks the second, refined self-consistent run, so their difference is less sure.", "r²SCAN": 58.0, "PBEsol": 52.0, "LAK": 62.0}, {"member": "H at the Σ19 (331)[1-10] symmetric tilt boundary of Cu (fcc), 3.59 per nm²", "note": "The clean boundary has 0.255 fΩ m² in r²SCAN. In r²SCAN and PBEsol and LAK this cell or the clean one lacks the second, refined self-consistent run, so their difference is less sure.", "r²SCAN": 34.0, "PBEsol": 30.0, "LAK": 37.0}, {"member": "H at the Σ27 (115)[1-10] symmetric tilt boundary of Cu (fcc), 3.01 per nm²", "note": "The clean boundary has 0.122 fΩ m² in r²SCAN. The bicrystal in which it was searched was distorted even in its grains' middles, so thicker grains may have another form. In r²SCAN and PBEsol and LAK this cell or the clean one lacks the second, refined self-consistent run, so their difference is less sure.", "r²SCAN": 85.0, "PBEsol": 78.0, "LAK": 89.0}, {"member": "H at the Σ3 (111)[1-10] symmetric tilt boundary of Cu (fcc), 3.01 per nm²", "note": "The clean boundary has 0.0251 fΩ m² in r²SCAN. In r²SCAN the guest hardly binds to this boundary, if at all, so it wouldn't gather there. Its site lies 1.0 Å from the plane. In r²SCAN and PBEsol and LAK this cell or the clean one lacks the second, refined self-consistent run, so their difference is less sure.", "r²SCAN": 235.0, "PBEsol": 196.0, "LAK": 249.0}, {"member": "H at the Σ3 (112)[1-10] symmetric tilt boundary of Cu (fcc), 3.19 per nm²", "note": "The clean boundary has 0.105 fΩ m² in r²SCAN. In r²SCAN and PBEsol and LAK this cell or the clean one lacks the second, refined self-consistent run, so their difference is less sure.", "r²SCAN": 78.0, "PBEsol": 71.0, "LAK": 81.0}, {"member": "H at the Σ5 (001) twist boundary of Cu (fcc), 3.13 per nm²", "note": "The clean boundary has 0.158 fΩ m² in r²SCAN. In r²SCAN and PBEsol and LAK this cell or the clean one lacks the second, refined self-consistent run, so their difference is less sure.", "r²SCAN": 50.0, "PBEsol": 43.0, "LAK": 57.0}, {"member": "H at the Σ5 (210)[001] symmetric tilt boundary of Cu (fcc), 3.5 per nm²", "note": "The clean boundary has 0.142 fΩ m² in r²SCAN.", "r²SCAN": 58.0, "PBEsol": 51.0, "LAK": 62.0}, {"member": "H at the Σ5 (310)[001] symmetric tilt boundary of Cu (fcc), 2.47 per nm²", "note": "The clean boundary has 0.153 fΩ m² in r²SCAN. In r²SCAN and PBEsol and LAK this cell or the clean one lacks the second, refined self-consistent run, so their difference is less sure.", "r²SCAN": 35.0, "PBEsol": 29.0, "LAK": 38.0}, {"member": "H at the Σ7 (111) twist boundary of Cu (fcc), 2.58 per nm²", "note": "The clean boundary has 0.104 fΩ m² in r²SCAN. From its start at the searched site the grains slid by 0.1 Å, and neighbours' distances changed by up to 1.7 Å. So the boundary has changed its form, and the added resistance includes that. In r²SCAN and PBEsol and LAK this cell or the clean one lacks the second, refined self-consistent run, so their difference is less sure.", "r²SCAN": 21.0, "PBEsol": 16.0, "LAK": 23.0}, {"member": "H at the Σ7 (321)[-111] symmetric tilt boundary of Cu (fcc), 4.18 per nm²", "note": "The clean boundary has 0.157 fΩ m² in r²SCAN. In r²SCAN and PBEsol and LAK this cell or the clean one lacks the second, refined self-consistent run, so their difference is less sure.", "r²SCAN": 67.0, "PBEsol": 59.0, "LAK": 71.0}, {"member": "H at the Σ9 (114)[1-10] symmetric tilt boundary of Cu (fcc), 3.69 per nm²", "note": "The clean boundary has 0.118 fΩ m² in r²SCAN. Few or none of the search's random starts led straight to this form, so a lower one may well exist. In r²SCAN and PBEsol and LAK this cell or the clean one lacks the second, refined self-consistent run, so their difference is less sure.", "r²SCAN": 86.0, "PBEsol": 77.0, "LAK": 90.0}, {"member": "H at the Σ9 (221)[1-10] symmetric tilt boundary of Cu (fcc), 2.61 per nm²", "note": "The clean boundary has 0.248 fΩ m² in r²SCAN.", "r²SCAN": 15.0, "PBEsol": 12.0, "LAK": 18.0}, {"member": "H as an interstitial at the (011) twin boundary of NiSi (MnP type), 3.01 per nm²", "note": "The clean boundary has 1.84 fΩ m² in r²SCAN. In r²SCAN and PBEsol and LAK this cell or the clean one lacks the second, refined self-consistent run, so their difference is less sure.", "r²SCAN": 5.0, "PBEsol": 4.0, "LAK": 5.0}, {"member": "H as an interstitial at the (011) twin boundary of TiSi2 (C54), 3.53 per nm²", "note": "The clean boundary has 0.823 fΩ m² in r²SCAN.", "r²SCAN": -10.0, "PBEsol": -7.0, "LAK": -10.0}, {"member": "H as an interstitial at the (101) twin boundary of NiSi (MnP type), 1.98 per nm²", "note": "The clean boundary has 1.68 fΩ m² in r²SCAN. Few or none of the search's random starts led straight to this form, so a lower one may well exist. In r²SCAN and PBEsol and LAK this cell or the clean one lacks the second, refined self-consistent run, so their difference is less sure.", "r²SCAN": -18.0, "PBEsol": -18.0, "LAK": -17.0}, {"member": "H as an interstitial at the (101) twin boundary of TiSi2 (C54), 2.49 per nm²", "note": "The clean boundary has 0.982 fΩ m² in r²SCAN. In r²SCAN the guest hardly binds to this boundary, if at all, so it wouldn't gather there. Its site lies 3.7 Å from the plane, inside a grain. In r²SCAN and PBEsol and LAK this cell or the clean one lacks the second, refined self-consistent run, so their difference is less sure.", "r²SCAN": 21.0, "PBEsol": 23.0, "LAK": 22.0}, {"member": "H as an interstitial at the (101)[010] symmetric tilt boundary of CuAl2 (θ phase), 4.34 per nm²", "note": "The clean boundary has 0.67 fΩ m² in r²SCAN. ", "r²SCAN": 42.0, "PBEsol": 40.0, "LAK": 45.0}, {"member": "H as an interstitial at the (110) twin boundary of NiSi (MnP type), 2.94 per nm²", "note": "The clean boundary has 1.17 fΩ m² in r²SCAN.", "r²SCAN": 3.0, "PBEsol": 3.0, "LAK": 3.0}, {"member": "H as an interstitial at the (111) twin boundary of NiSi (MnP type), 2.63 per nm²", "note": "The clean boundary has 1.55 fΩ m² in r²SCAN. In r²SCAN and PBEsol and LAK this cell or the clean one lacks the second, refined self-consistent run, so their difference is less sure.", "r²SCAN": 6.0, "PBEsol": 6.0, "LAK": 6.0}, {"member": "H as an interstitial at the (112)[1-10] symmetric tilt boundary of CuAl2 (θ phase), 1.21 per nm²", "note": "The clean boundary has 0.588 fΩ m² in r²SCAN. Its disturbed atoms lie in separate layers, or spread over more than 9 Å, so it may include a fault beside the named boundary, and its values are those of the whole. Few or none of the search's random starts led straight to this form, so a lower one may well exist. In r²SCAN and PBEsol and LAK this cell or the clean one lacks the second, refined self-consistent run, so their difference is less sure.", "r²SCAN": 10.0, "PBEsol": 10.0, "LAK": 10.0}, {"member": "H as an interstitial at the (112)[1-10] symmetric tilt boundary of MoSi2 (C11b), 2.44 per nm²", "note": "The clean boundary has 14.8 fΩ m² in r²SCAN. In r²SCAN and PBEsol and LAK this cell or the clean one lacks the second, refined self-consistent run, so their difference is less sure. That matters more in this crystal. In the transmission's longer slab r²SCAN leaves a force of 0.10 eV/Å on a relaxed atom. In r²SCAN, PBEsol and LAK: a crystal has few channels. ", "r²SCAN": -25.0, "PBEsol": -30.0, "LAK": -17.0}, {"member": "H as an interstitial at the (113) twin boundary of TiSi2 (C54), 2.79 per nm²", "note": "The clean boundary has 1.67 fΩ m² in r²SCAN. In r²SCAN and PBEsol and LAK this cell or the clean one lacks the second, refined self-consistent run, so their difference is less sure.", "r²SCAN": 12.0, "PBEsol": 13.0, "LAK": 13.0}, {"member": "H as an interstitial at the (131) twin boundary of TiSi2 (C54), 2.74 per nm²", "note": "The clean boundary has 1.94 fΩ m² in r²SCAN. In r²SCAN and PBEsol and LAK this cell or the clean one lacks the second, refined self-consistent run, so their difference is less sure.", "r²SCAN": 3.0, "PBEsol": 3.0, "LAK": 3.0}, {"member": "H as an interstitial at the (211) twin boundary of CuAl2 (θ phase), 2.71 per nm²", "note": "The clean boundary has 0.914 fΩ m² in r²SCAN. Its disturbed atoms lie in separate layers, or spread over more than 9 Å, so it may include a fault beside the named boundary, and its values are those of the whole. In r²SCAN and PBEsol and LAK this cell or the clean one lacks the second, refined self-consistent run, so their difference is less sure.", "r²SCAN": 10.0, "PBEsol": 10.0, "LAK": 9.0}, {"member": "H as an interstitial at the Σ11 (113)[1-10] symmetric tilt boundary of Al3Sc (L12), 1.81 per nm²", "note": "The clean boundary has 1.74 fΩ m² in r²SCAN. In r²SCAN and PBEsol and LAK this cell or the clean one lacks the second, refined self-consistent run, so their difference is less sure.", "r²SCAN": -24.0, "PBEsol": -23.0, "LAK": -24.0}, {"member": "H as an interstitial at the Σ11 (113)[1-10] symmetric tilt boundary of CoSi2 (fluorite), 2.13 per nm²", "note": "The clean boundary has 1.96 fΩ m² in r²SCAN.", "r²SCAN": 24.0, "PBEsol": 23.0, "LAK": 25.0}, {"member": "H as an interstitial at the Σ3 (111)[1-10] symmetric tilt boundary of NiAl (CsCl type), 3.52 per nm²", "note": "The clean boundary has 0.7 fΩ m² in r²SCAN. In r²SCAN and PBEsol and LAK this cell or the clean one lacks the second, refined self-consistent run, so their difference is less sure.", "r²SCAN": 4.0, "PBEsol": 4.0, "LAK": 4.0}, {"member": "H as an interstitial at the Σ3 (111)[1-10] symmetric tilt boundary of RuAl (CsCl type), 3.24 per nm²", "note": "The clean boundary has 1.5 fΩ m² in r²SCAN. In r²SCAN and PBEsol and LAK this cell or the clean one lacks the second, refined self-consistent run, so their difference is less sure.", "r²SCAN": 6.0, "PBEsol": 7.0, "LAK": 5.0}, {"member": "H as an interstitial at the Σ3 (112)[1-10] symmetric tilt boundary of Al3Sc (L12), 1.22 per nm²", "note": "The clean boundary has 1.78 fΩ m² in r²SCAN. In r²SCAN and PBEsol and LAK this cell or the clean one lacks the second, refined self-consistent run, so their difference is less sure. In the transmission's longer slab r²SCAN leaves a force of 0.10 eV/Å on a relaxed atom.", "r²SCAN": 0.0, "PBEsol": 0.0, "LAK": 1.0}, {"member": "H as an interstitial at the Σ3 (112)[1-10] symmetric tilt boundary of CoSi2 (fluorite), 2.89 per nm²", "note": "The clean boundary has 1.71 fΩ m² in r²SCAN. From its start at the searched site the grains slid by 0.7 Å, and neighbours' distances changed by up to 0.6 Å. So the boundary has changed its form, and the added resistance includes that. In r²SCAN and PBEsol and LAK this cell or the clean one lacks the second, refined self-consistent run, so their difference is less sure.", "r²SCAN": -36.0, "PBEsol": -35.0, "LAK": -38.0}, {"member": "H as an interstitial at the Σ3 (112)[1-10] symmetric tilt boundary of NiAl (CsCl type), 2.49 per nm²", "note": "The clean boundary has 0.29 fΩ m² in r²SCAN.", "r²SCAN": 8.0, "PBEsol": 9.0, "LAK": 7.0}, {"member": "H as an interstitial at the Σ3 (112)[1-10] symmetric tilt boundary of RuAl (CsCl type), 2.29 per nm²", "note": "The clean boundary has 0.655 fΩ m² in r²SCAN.", "r²SCAN": -4.0, "PBEsol": -3.0, "LAK": -6.0}, {"member": "H as an interstitial at the Σ5 (210)[001] symmetric tilt boundary of Al3Sc (L12), 2.68 per nm²", "note": "The clean boundary has 1.54 fΩ m² in r²SCAN. In r²SCAN and PBEsol and LAK this cell or the clean one lacks the second, refined self-consistent run, so their difference is less sure.", "r²SCAN": 15.0, "PBEsol": 15.0, "LAK": 16.0}, {"member": "H as an interstitial at the Σ5 (210)[001] symmetric tilt boundary of NiAl (CsCl type), 2.73 per nm²", "note": "The clean boundary has 0.817 fΩ m² in r²SCAN. In r²SCAN and PBEsol and LAK this cell or the clean one lacks the second, refined self-consistent run, so their difference is less sure.", "r²SCAN": 5.0, "PBEsol": 5.0, "LAK": 5.0}, {"member": "H as an interstitial at the Σ5 (210)[001] symmetric tilt boundary of RuAl (CsCl type), 2.51 per nm²", "note": "The clean boundary has 1.81 fΩ m² in r²SCAN. In r²SCAN and PBEsol and LAK this cell or the clean one lacks the second, refined self-consistent run, so their difference is less sure. In the transmission's longer slab r²SCAN leaves a force of 0.16 eV/Å on a relaxed atom.", "r²SCAN": 12.0, "PBEsol": 11.0, "LAK": 14.0}, {"member": "H as an interstitial at the Σ5 (310)[001] symmetric tilt boundary of Al3Sc (L12), 1.89 per nm²", "note": "The clean boundary has 1.79 fΩ m² in r²SCAN. In r²SCAN and PBEsol and LAK this cell or the clean one lacks the second, refined self-consistent run, so their difference is less sure.", "r²SCAN": 7.0, "PBEsol": 6.0, "LAK": 7.0}, {"member": "H as an interstitial at the Σ5 (310)[001] symmetric tilt boundary of CoSi2 (fluorite), 1.12 per nm²", "note": "The clean boundary has 2.35 fΩ m² in r²SCAN. Few or none of the search's random starts led straight to this form, so a lower one may well exist. In r²SCAN and PBEsol and LAK this cell or the clean one lacks the second, refined self-consistent run, so their difference is less sure.", "r²SCAN": 7.0, "PBEsol": 7.0, "LAK": 7.0}, {"member": "H as an interstitial at the Σ5 (310)[001] symmetric tilt boundary of CuAl2 (θ phase), 2.2 per nm²", "note": "The clean boundary has 0.502 fΩ m² in r²SCAN. Its disturbed atoms lie in separate layers, or spread over more than 9 Å, so it may include a fault beside the named boundary, and its values are those of the whole. In r²SCAN the guest hardly binds to this boundary, if at all, so it wouldn't gather there. Its site lies 0.9 Å from the plane. In r²SCAN and PBEsol and LAK this cell or the clean one lacks the second, refined self-consistent run, so their difference is less sure.", "r²SCAN": 14.0, "PBEsol": 15.0, "LAK": 14.0}, {"member": "H as an interstitial at the Σ5 (310)[001] symmetric tilt boundary of NiAl (CsCl type), 3.86 per nm²", "note": "The clean boundary has 0.574 fΩ m² in r²SCAN.", "r²SCAN": 19.0, "PBEsol": 18.0, "LAK": 21.0}, {"member": "H as an interstitial at the Σ5 (310)[001] symmetric tilt boundary of RuAl (CsCl type), 3.55 per nm²", "note": "The clean boundary has 2.38 fΩ m² in r²SCAN. In the transmission's longer slab r²SCAN leaves a force of 0.11 eV/Å on a relaxed atom.", "r²SCAN": -11.0, "PBEsol": -13.0, "LAK": -9.0}, {"member": "H as an interstitial at the Σ7 (321)[-111] symmetric tilt boundary of NiAl (CsCl type), 3.26 per nm²", "note": "The clean boundary has 0.739 fΩ m² in r²SCAN. In r²SCAN and PBEsol and LAK this cell or the clean one lacks the second, refined self-consistent run, so their difference is less sure.", "r²SCAN": -15.0, "PBEsol": -15.0, "LAK": -18.0}, {"member": "H as an interstitial at the Σ7 (321)[-111] symmetric tilt boundary of RuAl (CsCl type), 3.0 per nm²", "note": "The clean boundary has 1.12 fΩ m² in r²SCAN. In r²SCAN and PBEsol and LAK this cell or the clean one lacks the second, refined self-consistent run, so their difference is less sure.", "r²SCAN": 28.0, "PBEsol": 26.0, "LAK": 31.0}, {"member": "H as an interstitial at the Σ9 (221)[1-10] symmetric tilt boundary of CoSi2 (fluorite), 2.36 per nm²", "note": "The clean boundary has 1.98 fΩ m² in r²SCAN. In r²SCAN and PBEsol and LAK this cell or the clean one lacks the second, refined self-consistent run, so their difference is less sure.", "r²SCAN": 7.0, "PBEsol": 7.0, "LAK": 7.0}, {"member": "H as an interstitial at the Σ9 (221)[1-10] symmetric tilt boundary of NiAl (CsCl type), 4.06 per nm²", "note": "The clean boundary has 1.11 fΩ m² in r²SCAN. Few or none of the search's random starts led straight to this form, so a lower one may well exist. In r²SCAN and PBEsol and LAK this cell or the clean one lacks the second, refined self-consistent run, so their difference is less sure.", "r²SCAN": 2.0, "PBEsol": 2.0, "LAK": 2.0}, {"member": "H as an interstitial at the Σ9 (221)[1-10] symmetric tilt boundary of RuAl (CsCl type), 3.75 per nm²", "note": "The clean boundary has 0.85 fΩ m² in r²SCAN. In r²SCAN and PBEsol and LAK this cell or the clean one lacks the second, refined self-consistent run, so their difference is less sure.", "r²SCAN": 14.0, "PBEsol": 12.0, "LAK": 16.0}, {"member": "H at the (10-11)[1-210] symmetric tilt boundary of Ru (hcp), 2.53 per nm²", "note": "The clean boundary has 0.284 fΩ m² in r²SCAN.", "r²SCAN": 7.0, "PBEsol": 6.0, "LAK": 7.0}, {"member": "H at the (10-12)[1-210] symmetric tilt boundary of Ru (hcp), 2.92 per nm²", "note": "The clean boundary has 0.544 fΩ m² in r²SCAN. In the transmission's longer slab r²SCAN leaves a force of 0.14 eV/Å on a relaxed atom.", "r²SCAN": 0.0, "PBEsol": 0.0, "LAK": 0.0}, {"member": "H at the (10-13)[1-210] symmetric tilt boundary of Ru (hcp), 2.25 per nm²", "note": "The clean boundary has 0.318 fΩ m² in r²SCAN. In r²SCAN and PBEsol and LAK this cell or the clean one lacks the second, refined self-consistent run, so their difference is less sure. In the transmission's longer slab r²SCAN leaves a force of 0.14 eV/Å on a relaxed atom.", "r²SCAN": 4.0, "PBEsol": 4.0, "LAK": 4.0}, {"member": "H at the (11-21)[1-100] symmetric tilt boundary of Ru (hcp), 2.39 per nm²", "note": "The clean boundary has 0.396 fΩ m² in r²SCAN. In r²SCAN the guest hardly binds to this boundary, if at all, so it wouldn't gather there. Its site lies 0.9 Å from the plane.", "r²SCAN": 7.0, "PBEsol": 6.0, "LAK": 6.0}, {"member": "H at the (11-22)[1-100] symmetric tilt boundary of Ru (hcp), 4.23 per nm²", "note": "The clean boundary has 0.392 fΩ m² in r²SCAN. In r²SCAN and PBEsol and LAK this cell or the clean one lacks the second, refined self-consistent run, so their difference is less sure.", "r²SCAN": 1.0, "PBEsol": 1.0, "LAK": 1.0}, {"member": "H at the (11-23)[1-100] symmetric tilt boundary of Ru (hcp), 3.63 per nm²", "note": "The clean boundary has 0.649 fΩ m² in r²SCAN. From its start at the searched site the grains slid by 0.4 Å, and neighbours' distances changed by up to 0.4 Å. So the boundary has changed its form, and the added resistance includes that. In r²SCAN and PBEsol and LAK this cell or the clean one lacks the second, refined self-consistent run, so their difference is less sure. In the transmission's longer slab r²SCAN leaves a force of 0.13 eV/Å on a relaxed atom.", "r²SCAN": -8.0, "PBEsol": -8.0, "LAK": -8.0}, {"member": "H at the (11-24)[1-100] symmetric tilt boundary of Ru (hcp), 3.1 per nm²", "note": "The clean boundary has 0.743 fΩ m² in r²SCAN. In r²SCAN and PBEsol and LAK this cell or the clean one lacks the second, refined self-consistent run, so their difference is less sure. In the transmission's longer slab r²SCAN leaves a force of 0.16 eV/Å on a relaxed atom.", "r²SCAN": -5.0, "PBEsol": -4.0, "LAK": -4.0}, {"member": "H at the (20-21)[1-210] symmetric tilt boundary of Ru (hcp), 4.18 per nm²", "note": "The clean boundary has 0.466 fΩ m² in r²SCAN. In r²SCAN and PBEsol and LAK this cell or the clean one lacks the second, refined self-consistent run, so their difference is less sure. In the transmission's longer slab r²SCAN leaves a force of 0.16 eV/Å on a relaxed atom.", "r²SCAN": 4.0, "PBEsol": 4.0, "LAK": 4.0}, {"member": "H at the (21-31) twin boundary of Ru (hcp), 3.21 per nm²", "note": "The clean boundary has 0.767 fΩ m² in r²SCAN. In r²SCAN and PBEsol and LAK this cell or the clean one lacks the second, refined self-consistent run, so their difference is less sure.", "r²SCAN": 1.0, "PBEsol": 1.0, "LAK": 1.0}, {"member": "H at the Σ11 (113)[1-10] symmetric tilt boundary of Al (fcc), 2.52 per nm²", "note": "The clean boundary has 0.347 fΩ m² in r²SCAN. In r²SCAN and PBEsol and LAK this cell or the clean one lacks the second, refined self-consistent run, so their difference is less sure.", "r²SCAN": 9.0, "PBEsol": 10.0, "LAK": 9.0}, {"member": "H at the Σ11 (113)[1-10] symmetric tilt boundary of Ir (fcc), 2.72 per nm²", "note": "The clean boundary has 0.284 fΩ m² in r²SCAN. In r²SCAN and PBEsol and LAK and PBEsol+SOC this cell or the clean one lacks the second, refined self-consistent run, so their difference is less sure.", "r²SCAN": 2.0, "PBEsol": 2.0, "LAK": 2.0, "PBEsol+SOC": 2.0}, {"member": "H at the Σ11 (113)[1-10] symmetric tilt boundary of Mo (bcc), 3.04 per nm²", "note": "The clean boundary has 0.858 fΩ m² in r²SCAN. In r²SCAN and PBEsol and LAK this cell or the clean one lacks the second, refined self-consistent run, so their difference is less sure. In the transmission's longer slab r²SCAN leaves a force of 0.16 eV/Å on a relaxed atom.", "r²SCAN": 1.0, "PBEsol": 1.0, "LAK": 1.0}, {"member": "H at the Σ11 (113)[1-10] symmetric tilt boundary of Rh (fcc), 2.78 per nm²", "note": "The clean boundary has 0.194 fΩ m² in r²SCAN.", "r²SCAN": 4.0, "PBEsol": 4.0, "LAK": 5.0}, {"member": "H at the Σ11 (332)[1-10] symmetric tilt boundary of Mo (bcc), 4.3 per nm²", "note": "The clean boundary has 0.914 fΩ m² in r²SCAN. In r²SCAN and PBEsol and LAK this cell or the clean one lacks the second, refined self-consistent run, so their difference is less sure. In the transmission's longer slab r²SCAN leaves a force of 0.13 eV/Å on a relaxed atom.", "r²SCAN": -1.0, "PBEsol": -1.0, "LAK": -1.0}, {"member": "H at the Σ13 (431)[-111] symmetric tilt boundary of Mo (bcc), 3.95 per nm²", "note": "The clean boundary has 0.811 fΩ m² in r²SCAN. In r²SCAN and PBEsol and LAK this cell or the clean one lacks the second, refined self-consistent run, so their difference is less sure. In the transmission's longer slab r²SCAN leaves a force of 0.12 eV/Å on a relaxed atom.", "r²SCAN": -4.0, "PBEsol": -4.0, "LAK": -3.0}, {"member": "H at the Σ13 (510)[001] symmetric tilt boundary of Mo (bcc), 3.95 per nm²", "note": "The clean boundary has 0.588 fΩ m² in r²SCAN. In r²SCAN and PBEsol and LAK this cell or the clean one lacks the second, refined self-consistent run, so their difference is less sure.", "r²SCAN": -12.0, "PBEsol": -10.0, "LAK": -13.0}, {"member": "H at the Σ13 (510)[001] symmetric tilt boundary of W (bcc), 3.91 per nm²", "note": "The clean boundary has 0.788 fΩ m² in r²SCAN. In r²SCAN and PBEsol and LAK and PBEsol+SOC this cell or the clean one lacks the second, refined self-consistent run, so their difference is less sure.", "r²SCAN": -11.0, "PBEsol": -9.0, "LAK": -11.0, "PBEsol+SOC": -8.0}, {"member": "H at the Σ17 (530)[001] symmetric tilt boundary of Mo (bcc), 3.46 per nm²", "note": "The clean boundary has 0.86 fΩ m² in r²SCAN. From its start at the searched site the grains slid by 0.2 Å, and neighbours' distances changed by up to 1.0 Å. So the boundary has changed its form, and the added resistance includes that. In r²SCAN and PBEsol and LAK this cell or the clean one lacks the second, refined self-consistent run, so their difference is less sure.", "r²SCAN": -2.0, "PBEsol": -2.0, "LAK": -3.0}, {"member": "H at the Σ19 (116)[1-10] symmetric tilt boundary of Mo (bcc), 3.27 per nm²", "note": "The clean boundary has 0.851 fΩ m² in r²SCAN. In r²SCAN and PBEsol and LAK this cell or the clean one lacks the second, refined self-consistent run, so their difference is less sure.", "r²SCAN": -4.0, "PBEsol": -4.0, "LAK": -5.0}, {"member": "H at the Σ3 (110) twist boundary of Mo (bcc), 2.37 per nm²", "note": "The clean boundary has 0.76 fΩ m² in r²SCAN. In r²SCAN and PBEsol and LAK this cell or the clean one lacks the second, refined self-consistent run, so their difference is less sure.", "r²SCAN": 5.0, "PBEsol": 4.0, "LAK": 5.0}, {"member": "H at the Σ3 (111)[1-10] symmetric tilt boundary of Al (fcc), 2.89 per nm²", "note": "The clean boundary has 0.136 fΩ m² in r²SCAN. In r²SCAN the guest hardly binds to this boundary, if at all, so it wouldn't gather there. Its site lies 0.6 Å from the plane. In r²SCAN and PBEsol and LAK this cell or the clean one lacks the second, refined self-consistent run, so their difference is less sure.", "r²SCAN": 64.0, "PBEsol": 52.0, "LAK": 69.0}, {"member": "H at the Σ3 (111)[1-10] symmetric tilt boundary of Ir (fcc), 3.12 per nm²", "note": "The clean boundary has 0.0979 fΩ m² in r²SCAN. In r²SCAN the guest hardly binds to this boundary, if at all, so it wouldn't gather there. Its site lies 1.1 Å from the plane. In r²SCAN and PBEsol and LAK and PBEsol+SOC this cell or the clean one lacks the second, refined self-consistent run, so their difference is less sure.", "r²SCAN": 14.0, "PBEsol": 11.0, "LAK": 15.0, "PBEsol+SOC": 9.0}, {"member": "H at the Σ3 (111)[1-10] symmetric tilt boundary of Mo (bcc), 2.91 per nm²", "note": "The clean boundary has 0.784 fΩ m² in r²SCAN.", "r²SCAN": 10.0, "PBEsol": 11.0, "LAK": 11.0}, {"member": "H at the Σ3 (111)[1-10] symmetric tilt boundary of Rh (fcc), 3.2 per nm²", "note": "The clean boundary has 0.0736 fΩ m² in r²SCAN. In r²SCAN the guest hardly binds to this boundary, if at all, so it wouldn't gather there. Its site lies 1.1 Å from the plane. In r²SCAN and PBEsol and LAK this cell or the clean one lacks the second, refined self-consistent run, so their difference is less sure.", "r²SCAN": 15.0, "PBEsol": 12.0, "LAK": 19.0}, {"member": "H at the Σ3 (111)[1-10] symmetric tilt boundary of W (bcc), 2.87 per nm²", "note": "The clean boundary has 1.47 fΩ m² in r²SCAN. In r²SCAN and PBEsol and LAK and PBEsol+SOC this cell or the clean one lacks the second, refined self-consistent run, so their difference is less sure.", "r²SCAN": 5.0, "PBEsol": 3.0, "LAK": 8.0, "PBEsol+SOC": 4.0}, {"member": "H at the Σ3 (112)[1-10] symmetric tilt boundary of Al (fcc), 2.56 per nm²", "note": "The clean boundary has 0.339 fΩ m² in r²SCAN. In r²SCAN and PBEsol and LAK this cell or the clean one lacks the second, refined self-consistent run, so their difference is less sure.", "r²SCAN": 17.0, "PBEsol": 15.0, "LAK": 18.0}, {"member": "H at the Σ3 (112)[1-10] symmetric tilt boundary of Ir (fcc), 2.76 per nm²", "note": "The clean boundary has 0.575 fΩ m² in r²SCAN. In r²SCAN and PBEsol and LAK and PBEsol+SOC this cell or the clean one lacks the second, refined self-consistent run, so their difference is less sure. An atom moved by 0.3 Å in the last relaxation, so this form differs from the bicrystal's.", "r²SCAN": -5.0, "PBEsol": -5.0, "LAK": -6.0, "PBEsol+SOC": -4.0}, {"member": "H at the Σ3 (112)[1-10] symmetric tilt boundary of Mo (bcc), 2.74 per nm²", "note": "The clean boundary has 0.653 fΩ m² in r²SCAN. In the transmission's longer slab r²SCAN leaves a force of 0.11 eV/Å on a relaxed atom.", "r²SCAN": 1.0, "PBEsol": 0.0, "LAK": 3.0}, {"member": "H at the Σ3 (112)[1-10] symmetric tilt boundary of Rh (fcc), 2.83 per nm²", "note": "The clean boundary has 0.368 fΩ m² in r²SCAN. In r²SCAN and PBEsol and LAK this cell or the clean one lacks the second, refined self-consistent run, so their difference is less sure.", "r²SCAN": -1.0, "PBEsol": -3.0, "LAK": 0.0}, {"member": "H at the Σ3 (112)[1-10] symmetric tilt boundary of W (bcc), 2.71 per nm²", "note": "The clean boundary has 0.995 fΩ m² in r²SCAN. In r²SCAN and PBEsol and LAK and PBEsol+SOC this cell or the clean one lacks the second, refined self-consistent run, so their difference is less sure.", "r²SCAN": -1.0, "PBEsol": -1.0, "LAK": -2.0, "PBEsol+SOC": 2.0}, {"member": "H at the Σ5 (001) twist boundary of Ir (fcc), 2.71 per nm²", "note": "The clean boundary has 0.604 fΩ m² in r²SCAN. In r²SCAN and PBEsol and LAK and PBEsol+SOC this cell or the clean one lacks the second, refined self-consistent run, so their difference is less sure.", "r²SCAN": 4.0, "PBEsol": 4.0, "LAK": 4.0, "PBEsol+SOC": 4.0}, {"member": "H at the Σ5 (001) twist boundary of Mo (bcc), 2.01 per nm²", "note": "The clean boundary has 1.12 fΩ m² in r²SCAN. In r²SCAN and PBEsol and LAK this cell or the clean one lacks the second, refined self-consistent run, so their difference is less sure. In the transmission's longer slab r²SCAN leaves a force of 0.11 eV/Å on a relaxed atom.", "r²SCAN": 8.0, "PBEsol": 7.0, "LAK": 9.0}, {"member": "H at the Σ5 (001) twist boundary of Rh (fcc), 2.77 per nm²", "note": "The clean boundary has 0.398 fΩ m² in r²SCAN. In r²SCAN and PBEsol and LAK this cell or the clean one lacks the second, refined self-consistent run, so their difference is less sure.", "r²SCAN": 5.0, "PBEsol": 4.0, "LAK": 5.0}, {"member": "H at the Σ5 (210)[001] symmetric tilt boundary of Al (fcc), 2.8 per nm²", "note": "The clean boundary has 0.437 fΩ m² in r²SCAN. In r²SCAN and PBEsol and LAK this cell or the clean one lacks the second, refined self-consistent run, so their difference is less sure.", "r²SCAN": 11.0, "PBEsol": 10.0, "LAK": 12.0}, {"member": "H at the Σ5 (210)[001] symmetric tilt boundary of Ir (fcc), 3.03 per nm²", "note": "The clean boundary has 0.458 fΩ m² in r²SCAN.", "r²SCAN": -3.0, "PBEsol": -3.0, "LAK": -4.0, "PBEsol+SOC": -3.0}, {"member": "H at the Σ5 (210)[001] symmetric tilt boundary of Mo (bcc), 1.13 per nm²", "note": "The clean boundary has 0.946 fΩ m² in r²SCAN. In r²SCAN and PBEsol and LAK this cell or the clean one lacks the second, refined self-consistent run, so their difference is less sure.", "r²SCAN": 1.0, "PBEsol": 1.0, "LAK": 2.0}, {"member": "H at the Σ5 (210)[001] symmetric tilt boundary of Rh (fcc), 3.1 per nm²", "note": "The clean boundary has 0.309 fΩ m² in r²SCAN. In r²SCAN and PBEsol and LAK this cell or the clean one lacks the second, refined self-consistent run, so their difference is less sure. In the transmission's longer slab r²SCAN leaves a force of 0.11 eV/Å on a relaxed atom.", "r²SCAN": 1.0, "PBEsol": 0.0, "LAK": 1.0}, {"member": "H at the Σ5 (210)[001] symmetric tilt boundary of W (bcc), 1.11 per nm²", "note": "The clean boundary has 1.42 fΩ m² in r²SCAN. In r²SCAN and PBEsol and LAK and PBEsol+SOC this cell or the clean one lacks the second, refined self-consistent run, so their difference is less sure. In the transmission's longer slab r²SCAN leaves a force of 0.14 eV/Å on a relaxed atom.", "r²SCAN": 0.0, "PBEsol": 1.0, "LAK": 0.0, "PBEsol+SOC": 0.0}, {"member": "H at the Σ5 (310)[001] symmetric tilt boundary of Al (fcc), 3.96 per nm²", "note": "The clean boundary has 0.345 fΩ m² in r²SCAN. From its start at the searched site the grains slid by 0.6 Å, and neighbours' distances changed by up to 0.4 Å. So the boundary has changed its form, and the added resistance includes that. In r²SCAN and PBEsol and LAK this cell or the clean one lacks the second, refined self-consistent run, so their difference is less sure.", "r²SCAN": 22.0, "PBEsol": 19.0, "LAK": 23.0}, {"member": "H at the Σ5 (310)[001] symmetric tilt boundary of Ir (fcc), 4.28 per nm²", "note": "The clean boundary has 0.789 fΩ m² in r²SCAN. In r²SCAN and PBEsol and LAK and PBEsol+SOC this cell or the clean one lacks the second, refined self-consistent run, so their difference is less sure. In the transmission's longer slab r²SCAN leaves a force of 0.10 eV/Å on a relaxed atom.", "r²SCAN": 2.0, "PBEsol": 1.0, "LAK": 3.0, "PBEsol+SOC": -1.0}, {"member": "H at the Σ5 (310)[001] symmetric tilt boundary of Mo (bcc), 3.19 per nm²", "note": "The clean boundary has 0.666 fΩ m² in r²SCAN.", "r²SCAN": 9.0, "PBEsol": 10.0, "LAK": 8.0}, {"member": "H at the Σ5 (310)[001] symmetric tilt boundary of Rh (fcc), 4.38 per nm²", "note": "The clean boundary has 0.525 fΩ m² in r²SCAN. In r²SCAN and PBEsol and LAK this cell or the clean one lacks the second, refined self-consistent run, so their difference is less sure. In the transmission's longer slab r²SCAN leaves a force of 0.12 eV/Å on a relaxed atom.", "r²SCAN": 2.0, "PBEsol": 2.0, "LAK": 3.0}, {"member": "H at the Σ5 (310)[001] symmetric tilt boundary of W (bcc), 3.15 per nm²", "note": "The clean boundary has 1.13 fΩ m² in r²SCAN. In r²SCAN and PBEsol and LAK and PBEsol+SOC this cell or the clean one lacks the second, refined self-consistent run, so their difference is less sure.", "r²SCAN": -4.0, "PBEsol": 0.0, "LAK": -5.0, "PBEsol+SOC": -3.0}, {"member": "H at the Σ7 (0001) twist boundary of Ru (hcp), 2.26 per nm²", "note": "The clean boundary has 0.627 fΩ m² in r²SCAN. In r²SCAN and PBEsol and LAK this cell or the clean one lacks the second, refined self-consistent run, so their difference is less sure.", "r²SCAN": 2.0, "PBEsol": 2.0, "LAK": 2.0}, {"member": "H at the Σ7 (21-30)[0001] symmetric tilt boundary of Ru (hcp), 3.28 per nm²", "note": "The clean boundary has 0.576 fΩ m² in r²SCAN.", "r²SCAN": 2.0, "PBEsol": 2.0, "LAK": 3.0}, {"member": "H at the Σ7 (321)[-111] symmetric tilt boundary of Ir (fcc), 3.62 per nm²", "note": "The clean boundary has 0.755 fΩ m² in r²SCAN. In r²SCAN and PBEsol and LAK and PBEsol+SOC this cell or the clean one lacks the second, refined self-consistent run, so their difference is less sure.", "r²SCAN": -7.0, "PBEsol": -7.0, "LAK": -8.0, "PBEsol+SOC": -5.0}, {"member": "H at the Σ7 (321)[-111] symmetric tilt boundary of Mo (bcc), 2.69 per nm²", "note": "The clean boundary has 0.767 fΩ m² in r²SCAN. In r²SCAN and PBEsol and LAK this cell or the clean one lacks the second, refined self-consistent run, so their difference is less sure. In the transmission's longer slab r²SCAN leaves a force of 0.12 eV/Å on a relaxed atom.", "r²SCAN": 1.0, "PBEsol": 1.0, "LAK": 1.0}, {"member": "H at the Σ7 (321)[-111] symmetric tilt boundary of Rh (fcc), 3.7 per nm²", "note": "The clean boundary has 0.503 fΩ m² in r²SCAN. In r²SCAN and PBEsol and LAK this cell or the clean one lacks the second, refined self-consistent run, so their difference is less sure.", "r²SCAN": -3.0, "PBEsol": -3.0, "LAK": -2.0}, {"member": "H at the Σ7 (321)[-111] symmetric tilt boundary of W (bcc), 2.66 per nm²", "note": "The clean boundary has 1.17 fΩ m² in r²SCAN. In r²SCAN and PBEsol and LAK and PBEsol+SOC this cell or the clean one lacks the second, refined self-consistent run, so their difference is less sure. In the transmission's longer slab r²SCAN leaves a force of 0.11 eV/Å on a relaxed atom.", "r²SCAN": -1.0, "PBEsol": -2.0, "LAK": -4.0, "PBEsol+SOC": 0.0}, {"member": "H at the Σ9 (114)[1-10] symmetric tilt boundary of Ir (fcc), 3.19 per nm²", "note": "The clean boundary has 0.55 fΩ m² in r²SCAN. Few or none of the search's random starts led straight to this form, so a lower one may well exist. In r²SCAN and PBEsol and LAK and PBEsol+SOC this cell or the clean one lacks the second, refined self-consistent run, so their difference is less sure.", "r²SCAN": -8.0, "PBEsol": -7.0, "LAK": -8.0, "PBEsol+SOC": -8.0}, {"member": "H at the Σ9 (114)[1-10] symmetric tilt boundary of Mo (bcc), 2.37 per nm²", "note": "The clean boundary has 0.891 fΩ m² in r²SCAN. In LAK: the program didn't reach its target for the k-points.", "r²SCAN": -3.0, "PBEsol": -2.0, "LAK": -3.0}, {"member": "H at the Σ9 (114)[1-10] symmetric tilt boundary of Rh (fcc), 3.26 per nm²", "note": "The clean boundary has 0.41 fΩ m² in r²SCAN. In r²SCAN and PBEsol and LAK this cell or the clean one lacks the second, refined self-consistent run, so their difference is less sure. An atom moved by 1.3 Å in the last relaxation, so this form differs from the bicrystal's.", "r²SCAN": 7.0, "PBEsol": 8.0, "LAK": 7.0}, {"member": "H at the Σ9 (114)[1-10] symmetric tilt boundary of W (bcc), 2.35 per nm²", "note": "The clean boundary has 1.32 fΩ m² in r²SCAN. In r²SCAN and PBEsol and LAK and PBEsol+SOC this cell or the clean one lacks the second, refined self-consistent run, so their difference is less sure. In the transmission's longer slab r²SCAN leaves a force of 0.11 eV/Å on a relaxed atom.", "r²SCAN": -1.0, "PBEsol": 0.0, "LAK": -3.0, "PBEsol+SOC": -2.0}, {"member": "H at the Σ9 (221)[1-10] symmetric tilt boundary of Ir (fcc), 2.25 per nm²", "note": "The clean boundary has 0.634 fΩ m² in r²SCAN. In r²SCAN and PBEsol and LAK and PBEsol+SOC this cell or the clean one lacks the second, refined self-consistent run, so their difference is less sure.", "r²SCAN": 4.0, "PBEsol": 4.0, "LAK": 4.0, "PBEsol+SOC": 3.0}, {"member": "H at the Σ9 (221)[1-10] symmetric tilt boundary of Mo (bcc), 3.36 per nm²", "note": "The clean boundary has 0.894 fΩ m² in r²SCAN. In r²SCAN and PBEsol and LAK this cell or the clean one lacks the second, refined self-consistent run, so their difference is less sure. In the transmission's longer slab r²SCAN leaves a force of 0.11 eV/Å on a relaxed atom.", "r²SCAN": 4.0, "PBEsol": 5.0, "LAK": 4.0}, {"member": "H at the Σ9 (221)[1-10] symmetric tilt boundary of Rh (fcc), 2.31 per nm²", "note": "The clean boundary has 0.404 fΩ m² in r²SCAN. In r²SCAN and PBEsol and LAK this cell or the clean one lacks the second, refined self-consistent run, so their difference is less sure.", "r²SCAN": 1.0, "PBEsol": 1.0, "LAK": 1.0}, {"member": "H at the Σ9 (221)[1-10] symmetric tilt boundary of W (bcc), 1.11 per nm²", "note": "The clean boundary has 1.84 fΩ m² in r²SCAN. In r²SCAN and PBEsol and LAK this cell or the clean one lacks the second, refined self-consistent run, so their difference is less sure. In the transmission's longer slab r²SCAN leaves a force of 0.15 eV/Å on a relaxed atom. In PBEsol+SOC the clean boundary gave no result. Its last try ran out of memory. On a GPU, at least one of this record's transmissions in that method had passed its time limit.", "r²SCAN": 1.0, "PBEsol": 2.0, "LAK": -1.0}], "agreement": {"margin": 3.0, "all methods": {"on_each_member's_sign": {"agree": 73, "disagree": 0, "too_close_to_tell": 34}, "on_each_pair's_order": {"agree": 4492, "disagree": 1, "too_close_to_tell": 1178}}, "PBEsol against r²SCAN": {"on_each_member's_sign": {"agree": 75, "disagree": 0, "too_close_to_tell": 32}, "on_each_pair's_order": {"agree": 4575, "disagree": 0, "too_close_to_tell": 1096}, "mean_difference": -1.6, "mean_absolute_difference_as_percent_of_the_mean_size": 12.1, "mean_absolute_difference_in_changes_between_members_as_percent_of_their_mean_size": 12.9}, "LAK against r²SCAN": {"on_each_member's_sign": {"agree": 77, "disagree": 0, "too_close_to_tell": 30}, "on_each_pair's_order": {"agree": 4651, "disagree": 0, "too_close_to_tell": 1020}, "mean_difference": 0.963, "mean_absolute_difference_as_percent_of_the_mean_size": 8.2, "mean_absolute_difference_in_changes_between_members_as_percent_of_their_mean_size": 8.1}, "PBEsol+SOC against r²SCAN": {"on_each_member's_sign": {"agree": 7, "disagree": 0, "too_close_to_tell": 9}, "on_each_pair's_order": {"agree": 68, "disagree": 0, "too_close_to_tell": 52}, "mean_difference": 0.0, "mean_absolute_difference_as_percent_of_the_mean_size": 30.6, "mean_absolute_difference_in_changes_between_members_as_percent_of_their_mean_size": 32.8}}}]}